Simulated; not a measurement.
{"material": "S in Ru at 650 K", "family": "solutes at the grain boundaries of liners, plugs and other chip metals", "design": {"metal": "Ru", "solute": "S", "kelvin": 650}, "subject": "A solute's segregation to high-angle grain boundaries of a metal", "method": "The DFT code: r²SCAN with PAW at 420 eV and Gaussian smearing of 0.2 eV, extrapolated to none, with spin where the host is Co, and a starting spin on solutes that may keep one. One solute lies in a crystal of 96 to 128 atoms, or at one of three high-angle boundaries in a periodic bicrystal of 80 to 112. The learned potential PET-OMat (or PET-MAD, for Ti, and for O and F in Co, Mo and W) picks up to four sites at each, and DFT relaxes them. The boundaries' widths, the harmonic vibrations and the thermal expansion come from such a potential. White and Coghlan's isotherm combines the sites. Each energy is corrected, from DFT's stress, for the strain that the cell would release if the grain could swell or the boundary widen. The boundary's stiffness is the potential's.", "check_against_measurements": {"summary": "No usable free energy of one solute was found measured in any of these metals, so the checks are on others. On fourteen pairs in Cu, Ni, Al, Pt and Nb, the change between two solutes was 0.28 eV off, against 0.46 for predicting no change, and on ten in Fe it was 0.55 against 0.35, mostly since P and S were 1.1 and 0.7 eV too strong, with nearly every large change in the right direction. The measured values were about 0.6 of ours, so the error grows with the strength. Four pairs in hcp metals were checked, which is too few for a verdict. Ca and Y in Mg (−0.37 and −0.25 eV) were near the −0.32 and −0.27 that we derived from single boundaries' profiles (Mouhib 2024, whose own value from the peak is about −0.16, and Robson 2016). Co and Cr in Zr were too strong by 1.2 and 0.5 eV, against tracer diffusion's −0.07 and 0 (Corvalán Moya 2007), and the cause is unchecked. In an as-grown Ru film, which needn't be at equilibrium, one impurity that segregates in our calculation wasn't enriched at the boundaries (Wang and co-workers). Nothing checks the deepest site or the added volume, and the clean boundaries' energies, which the reports print, failed a check against hot metals, by threefold in W and Mo.", "properties": {"free energy of segregation to the boundaries": {"bar": "unchecked", "least_change_taken_as_resolved": "0.7 eV"}}, "failed": {"a clean boundary's energy": "an error in a change of 0.60 in the logarithm, against a bar of 0.30 and 0.50 for predicting no change"}}, "limits": "Three ordered boundaries stand for a polycrystal's. The sites fill independently, so solutes neither attract nor repel one another, beyond their own images 5 to 10 Å away. Whether the solute would dissolve or precipitate isn't tested. A site is set aside if the boundary rebuilds around it and stays so without the solute. In the small cell one grain can slide about 1 Å towards a solute. Such sites are kept, and their number is rough. A solute with no preference comes out near −0.05 eV, since the sites that are counted can make several monolayers. The boundaries in Ti, hcp Co and Au include twins or other boundaries of low energy, since some that are more general rebuild in the potential. r²SCAN in the DFT code gives hcp Co a fault of −75 mJ/m², against a measured 27 (Korner 1983), and magnetises Pd, which is held nonmagnetic here. The causes are unchecked. A solute with spin starts from one state in each cell, and no lower one is sought. In test cells of non-magnetic metals, of which only Cu's had a grain boundary, other starts lowered none by more than 0.13 eV, except Co in Au (0.7 eV). At the twist boundaries of Ti and hcp Co, the k-mesh lacks some of the cell's symmetry along its long axis, which the DFT code may warn of. The effect wasn't measured.", "values": [{"property": "volume that one dissolved atom adds", "value": 1.286, "unit": "Å³"}, {"property": "free energy of segregation to the boundaries", "value": -1.579, "unit": "eV"}, {"property": "segregation energy at the deepest site that was calculated", "value": -1.992, "unit": "eV"}], "free_energy_of_segregation_eV_by_kelvin": {"400": -1.681, "500": -1.641, "600": -1.6, "700": -1.558, "800": -1.515, "900": -1.472}, "report": "Ru is hcp here, with a = 2.704 Å, c = 4.262 Å and a bulk modulus of 339 GPa.\nIn the grain, S (in place of one Ru, 6 neighbours at 2.36–2.54 Å and the next at 2.81) changes the volume by +1.29 Å³, or +10% of one Ru atom's. The learned potential PET-OMat relaxed that cell, and r²SCAN relaxed it further.\nThe energy to move one S from the grain to each site, without vibrations, so that a negative one attracts it. The learned potential PET-OMat picked and first relaxed these sites, and r²SCAN in the DFT code relaxed them further wherever its forces asked for that. A site's number names a place in that clean boundary, and is the same for every solute in this metal. Its count can take in other sites that are nearly alike.\n  Σ7(21-30) tilt, clean 1.90 J/m² at 0 K:\n    -1.99 eV, counted as 6.6 sites/nm² (in place of one Ru, 0.3 Å from site 1, 10 neighbours at 2.35–2.78 Å and the next at 3.36)\n    -1.84 eV, counted as 6.6 sites/nm² (interstitial, 8 neighbours at 2.17–2.65 Å and the next at 3.17)\n    -1.84 eV, counted as 6.6 sites/nm² (in place of one Ru, 0.4 Å from site 3, 5 neighbours at 2.25–2.58 Å and the next at 2.92)\n  (11-22) twin, clean 0.77 J/m² at 0 K:\n    -0.88 eV, counted as 16.9 sites/nm² (in place of one Ru, 0.4 Å from site 1, with like sites only 2.50 Å apart, 5 neighbours at 2.34–2.55 Å and the next at 2.80)\n    -0.77 eV, counted as 8.5 sites/nm² (interstitial, 6 neighbours at 2.16–2.24 Å and the next at 2.64)\n    -0.57 eV, counted as 8.5 sites/nm² (in place of one Ru, 0.6 Å from site 3, with like sites only 2.65 Å apart, 3 neighbours at 2.36–2.38 Å and the next at 2.61)\n  Σ7(0001) twist, clean 1.19 J/m² at 0 K:\n    -1.60 eV, counted as 4.5 sites/nm² (in place of one Ru, with the grains slid, 5 neighbours at 2.30–2.39 Å and the next at 2.78)\n    -1.60 eV, counted as 2.3 sites/nm² (interstitial, 6 neighbours at 2.17 Å and the next at 3.33)\n    -1.57 eV, counted as 1.1 sites/nm² (in place of one Ru, with the grains slid, 5 neighbours at 2.34–2.43 Å and the next at 2.74)\n    -1.54 eV, counted as 2.3 sites/nm² (in place of one Ru, 0.4 Å from site 8, 5 neighbours at 2.29–2.39 Å and the next at 2.77)\nTo the three boundaries together, at 650 K and a quarter of a monolayer, the free energy of segregation is -1.58 eV. It would be -1.79 without the vibrations and thermal expansion, which are the learned potential's, on the structures that it relaxed.", "cells": [{"cell": "clean grain", "k_mesh": [5, 5, 5], "energy_eV": -565507.420461315, "stress_GPa": [[-0.1759, 0.0, -0.0], [0.0, -0.1759, -0.0], [-0.0, -0.0, -0.1115]], "total_site_moment_bohr_magnetons": 0.0, "start_made_by": "the ideal lattice", "start_angstrom": {"symbols": ["Ru", "Ru", "Ru", "Ru", "Ru", "Ru", "Ru", "Ru", "Ru", "Ru", "Ru", "Ru", "Ru", "Ru", "Ru", "Ru", "Ru", "Ru", "Ru", "Ru", "Ru", "Ru", "Ru", "Ru", "Ru", "Ru", "Ru", "Ru", "Ru", "Ru", "Ru", "Ru", "Ru", "Ru", "Ru", "Ru", "Ru", "Ru", "Ru", "Ru", "Ru", "Ru", "Ru", "Ru", "Ru", "Ru", "Ru", "Ru", "Ru", "Ru", "Ru", "Ru", "Ru", "Ru", "Ru", "Ru", "Ru", "Ru", "Ru", "Ru", "Ru", "Ru", "Ru", "Ru", "Ru", "Ru", "Ru", "Ru", "Ru", "Ru", "Ru", "Ru", "Ru", "Ru", "Ru", "Ru", "Ru", "Ru", "Ru", "Ru", "Ru", "Ru", "Ru", "Ru", "Ru", "Ru", "Ru", "Ru", "Ru", "Ru", "Ru", "Ru", "Ru", "Ru", "Ru", "Ru"], "cell": [[10.8148, 0.0, 0.0], [-5.4074, 9.365892, 0.0], [0.0, 0.0, 12.7848]], "positions": [[0.0, 0.0, 0.0], [0.0, 1.560982, 2.1308], [0.0, 0.0, 4.2616], [0.0, 1.560982, 6.3924], [0.0, 0.0, 8.5232], [0.0, 1.560982, 10.654], [-1.35185, 2.341473, 0.0], [-1.35185, 3.902455, 2.1308], [-1.35185, 2.341473, 4.2616], [-1.35185, 3.902455, 6.3924], [-1.35185, 2.341473, 8.5232], [-1.35185, 3.902455, 10.654], [-2.7037, 4.682946, 0.0], [-2.7037, 6.243928, 2.1308], [-2.7037, 4.682946, 4.2616], [-2.7037, 6.243928, 6.3924], [-2.7037, 4.682946, 8.5232], [-2.7037, 6.243928, 10.654], [-4.05555, 7.024419, 0.0], [-4.05555, 8.585401, 2.1308], [-4.05555, 7.024419, 4.2616], [-4.05555, 8.585401, 6.3924], [-4.05555, 7.024419, 8.5232], [-4.05555, 8.585401, 10.654], [2.7037, 0.0, 0.0], [2.7037, 1.560982, 2.1308], [2.7037, 0.0, 4.2616], [2.7037, 1.560982, 6.3924], [2.7037, 0.0, 8.5232], [2.7037, 1.560982, 10.654], [1.35185, 2.341473, 0.0], [1.35185, 3.902455, 2.1308], [1.35185, 2.341473, 4.2616], [1.35185, 3.902455, 6.3924], [1.35185, 2.341473, 8.5232], [1.35185, 3.902455, 10.654], [0.0, 4.682946, 0.0], [0.0, 6.243928, 2.1308], [0.0, 4.682946, 4.2616], [0.0, 6.243928, 6.3924], [0.0, 4.682946, 8.5232], [0.0, 6.243928, 10.654], [-1.35185, 7.024419, 0.0], [-1.35185, 8.585401, 2.1308], [-1.35185, 7.024419, 4.2616], [-1.35185, 8.585401, 6.3924], [-1.35185, 7.024419, 8.5232], [-1.35185, 8.585401, 10.654], [5.4074, 0.0, 0.0], [5.4074, 1.560982, 2.1308], [5.4074, 0.0, 4.2616], [5.4074, 1.560982, 6.3924], [5.4074, 0.0, 8.5232], [5.4074, 1.560982, 10.654], [4.05555, 2.341473, 0.0], [4.05555, 3.902455, 2.1308], [4.05555, 2.341473, 4.2616], [4.05555, 3.902455, 6.3924], [4.05555, 2.341473, 8.5232], [4.05555, 3.902455, 10.654], [2.7037, 4.682946, 0.0], [2.7037, 6.243928, 2.1308], [2.7037, 4.682946, 4.2616], [2.7037, 6.243928, 6.3924], [2.7037, 4.682946, 8.5232], [2.7037, 6.243928, 10.654], [1.35185, 7.024419, 0.0], [1.35185, 8.585401, 2.1308], [1.35185, 7.024419, 4.2616], [1.35185, 8.585401, 6.3924], [1.35185, 7.024419, 8.5232], [1.35185, 8.585401, 10.654], [8.1111, 0.0, 0.0], [8.1111, 1.560982, 2.1308], [8.1111, 0.0, 4.2616], [8.1111, 1.560982, 6.3924], [8.1111, 0.0, 8.5232], [8.1111, 1.560982, 10.654], [6.75925, 2.341473, 0.0], [6.75925, 3.902455, 2.1308], [6.75925, 2.341473, 4.2616], [6.75925, 3.902455, 6.3924], [6.75925, 2.341473, 8.5232], [6.75925, 3.902455, 10.654], [5.4074, 4.682946, 0.0], [5.4074, 6.243928, 2.1308], [5.4074, 4.682946, 4.2616], [5.4074, 6.243928, 6.3924], [5.4074, 4.682946, 8.5232], [5.4074, 6.243928, 10.654], [4.05555, 7.024419, 0.0], [4.05555, 8.585401, 2.1308], [4.05555, 7.024419, 4.2616], [4.05555, 8.585401, 6.3924], [4.05555, 7.024419, 8.5232], [4.05555, 8.585401, 10.654]]}, "relaxed_by_dft_angstrom": {"symbols": ["Ru", "Ru", "Ru", "Ru", "Ru", "Ru", "Ru", "Ru", "Ru", "Ru", "Ru", "Ru", "Ru", "Ru", "Ru", "Ru", "Ru", "Ru", "Ru", "Ru", "Ru", "Ru", "Ru", "Ru", "Ru", "Ru", "Ru", "Ru", "Ru", "Ru", "Ru", "Ru", "Ru", "Ru", "Ru", "Ru", "Ru", "Ru", "Ru", "Ru", "Ru", "Ru", "Ru", "Ru", "Ru", "Ru", "Ru", "Ru", "Ru", "Ru", "Ru", "Ru", "Ru", "Ru", "Ru", "Ru", "Ru", "Ru", "Ru", "Ru", "Ru", "Ru", "Ru", "Ru", "Ru", "Ru", "Ru", "Ru", "Ru", "Ru", "Ru", "Ru", "Ru", "Ru", "Ru", "Ru", "Ru", "Ru", "Ru", "Ru", "Ru", "Ru", "Ru", "Ru", "Ru", "Ru", "Ru", "Ru", "Ru", "Ru", "Ru", "Ru", "Ru", "Ru", "Ru", "Ru"], "cell": [[10.8148, 0.0, 0.0], [-5.4074, 9.365892, 0.0], [0.0, 0.0, 12.7848]], "positions": [[-0.0, -0.0, -0.0], [0.0, 1.560982, 2.1308], [-0.0, -0.0, 4.2616], [0.0, 1.560982, 6.3924], [-0.0, -0.0, 8.5232], [0.0, 1.560982, 10.654], [-1.35185, 2.341473, -0.0], [-1.35185, 3.902455, 2.1308], [-1.35185, 2.341473, 4.2616], [-1.35185, 3.902455, 6.3924], [-1.35185, 2.341473, 8.5232], [-1.35185, 3.902455, 10.654], [-2.7037, 4.682946, -0.0], [-2.7037, 6.243928, 2.1308], [-2.7037, 4.682946, 4.2616], [-2.7037, 6.243928, 6.3924], [-2.7037, 4.682946, 8.5232], [-2.7037, 6.243928, 10.654], [-4.05555, 7.024419, -0.0], [-4.05555, 8.585401, 2.1308], [-4.05555, 7.024419, 4.2616], [-4.05555, 8.585401, 6.3924], [-4.05555, 7.024419, 8.5232], [-4.05555, 8.585401, 10.654], [2.7037, -0.0, -0.0], [2.7037, 1.560982, 2.1308], [2.7037, -0.0, 4.2616], [2.7037, 1.560982, 6.3924], [2.7037, -0.0, 8.5232], [2.7037, 1.560982, 10.654], [1.35185, 2.341473, -0.0], [1.35185, 3.902455, 2.1308], [1.35185, 2.341473, 4.2616], [1.35185, 3.902455, 6.3924], [1.35185, 2.341473, 8.5232], [1.35185, 3.902455, 10.654], [-0.0, 4.682946, -0.0], [0.0, 6.243928, 2.1308], [-0.0, 4.682946, 4.2616], [0.0, 6.243928, 6.3924], [-0.0, 4.682946, 8.5232], [0.0, 6.243928, 10.654], [-1.35185, 7.024419, -0.0], [-1.35185, 8.585401, 2.1308], [-1.35185, 7.024419, 4.2616], [-1.35185, 8.585401, 6.3924], [-1.35185, 7.024419, 8.5232], [-1.35185, 8.585401, 10.654], [5.4074, -0.0, -0.0], [5.4074, 1.560982, 2.1308], [5.4074, -0.0, 4.2616], [5.4074, 1.560982, 6.3924], [5.4074, -0.0, 8.5232], [5.4074, 1.560982, 10.654], [4.05555, 2.341473, -0.0], [4.05555, 3.902455, 2.1308], [4.05555, 2.341473, 4.2616], [4.05555, 3.902455, 6.3924], [4.05555, 2.341473, 8.5232], [4.05555, 3.902455, 10.654], [2.7037, 4.682946, -0.0], [2.7037, 6.243928, 2.1308], [2.7037, 4.682946, 4.2616], [2.7037, 6.243928, 6.3924], [2.7037, 4.682946, 8.5232], [2.7037, 6.243928, 10.654], [1.35185, 7.024419, -0.0], [1.35185, 8.585401, 2.1308], [1.35185, 7.024419, 4.2616], [1.35185, 8.585401, 6.3924], [1.35185, 7.024419, 8.5232], [1.35185, 8.585401, 10.654], [8.1111, -0.0, -0.0], [8.1111, 1.560982, 2.1308], [8.1111, -0.0, 4.2616], [8.1111, 1.560982, 6.3924], [8.1111, -0.0, 8.5232], [8.1111, 1.560982, 10.654], [6.75925, 2.341473, -0.0], [6.75925, 3.902455, 2.1308], [6.75925, 2.341473, 4.2616], [6.75925, 3.902455, 6.3924], [6.75925, 2.341473, 8.5232], [6.75925, 3.902455, 10.654], [5.4074, 4.682946, -0.0], [5.4074, 6.243928, 2.1308], [5.4074, 4.682946, 4.2616], [5.4074, 6.243928, 6.3924], [5.4074, 4.682946, 8.5232], [5.4074, 6.243928, 10.654], [4.05555, 7.024419, -0.0], [4.05555, 8.585401, 2.1308], [4.05555, 7.024419, 4.2616], [4.05555, 8.585401, 6.3924], [4.05555, 7.024419, 8.5232], [4.05555, 8.585401, 10.654]]}}, {"cell": "grain with one S", "site": "in place of one Ru, 6 neighbours at 2.36–2.54 Å and the next at 2.81", "energy_from_the_grain_eV": 0.0, "k_mesh": [5, 5, 5], "energy_eV": -560520.6777829349, "stress_GPa": [[-0.4003, -0.0, 0.0], [-0.0, -0.8307, -0.0], [0.0, -0.0, -0.2416]], "total_site_moment_bohr_magnetons": 0.0, "start_made_by": "relaxation in the learned potential PET-OMat", "start_angstrom": {"symbols": ["S", "Ru", "Ru", "Ru", "Ru", "Ru", "Ru", "Ru", "Ru", "Ru", "Ru", "Ru", "Ru", "Ru", "Ru", "Ru", "Ru", "Ru", "Ru", "Ru", "Ru", "Ru", "Ru", "Ru", "Ru", "Ru", "Ru", "Ru", "Ru", "Ru", "Ru", "Ru", "Ru", "Ru", "Ru", "Ru", "Ru", "Ru", "Ru", "Ru", "Ru", "Ru", "Ru", "Ru", "Ru", "Ru", "Ru", "Ru", "Ru", "Ru", "Ru", "Ru", "Ru", "Ru", "Ru", "Ru", "Ru", "Ru", "Ru", "Ru", "Ru", "Ru", "Ru", "Ru", "Ru", "Ru", "Ru", "Ru", "Ru", "Ru", "Ru", "Ru", "Ru", "Ru", "Ru", "Ru", "Ru", "Ru", "Ru", "Ru", "Ru", "Ru", "Ru", "Ru", "Ru", "Ru", "Ru", "Ru", "Ru", "Ru", "Ru", "Ru", "Ru", "Ru", "Ru", "Ru"], "cell": [[10.8148, 0.0, 0.0], [-5.4074, 9.365892, 0.0], [0.0, 0.0, 12.7848]], "positions": [[0.000944, -0.465303, 0.004883], [0.000944, 1.580757, 2.157807], [0.000944, 0.01097, 4.255049], [0.000944, 1.567937, 6.397283], [0.000944, 0.01097, 8.539517], [0.000944, 1.580757, 10.636759], [-1.360472, 2.373214, 0.004883], [-1.348668, 3.917389, 2.146109], [-1.350495, 2.352046, 4.269261], [-1.351147, 3.913957, 6.397283], [-1.350495, 2.352046, 8.525305], [-1.348668, 3.917389, 10.648457], [-2.687224, 4.665454, 0.004883], [-2.699712, 6.244959, 2.139593], [-2.70314, 4.69246, 4.269014], [-2.704131, 6.254332, 6.397283], [-2.70314, 4.69246, 8.525552], [-2.699712, 6.244959, 10.654973], [-4.032898, 6.987044, 0.004883], [-4.055668, 8.599619, 2.138689], [-4.053141, 7.036537, 4.267116], [-4.056948, 8.59841, 6.397283], [-4.053141, 7.036537, 8.52745], [-4.055668, 8.599619, 10.655877], [2.757638, 0.024256, 0.004883], [2.69694, 1.571886, 2.130078], [2.702586, 0.010422, 4.265741], [2.702572, 1.57095, 6.397283], [2.702586, 0.010422, 8.528825], [2.69694, 1.571886, 10.664488], [1.362361, 2.373214, 0.004883], [1.350557, 3.917389, 2.146109], [1.352383, 2.352046, 4.269261], [1.353036, 3.913957, 6.397283], [1.352383, 2.352046, 8.525305], [1.350557, 3.917389, 10.648457], [0.000944, 4.692246, 0.004883], [0.000944, 6.256018, 2.135177], [0.000944, 4.69714, 4.269109], [0.000944, 6.255586, 6.397283], [0.000944, 4.69714, 8.525457], [0.000944, 6.256018, 10.659389], [-1.356224, 7.031293, 0.004883], [-1.348577, 8.592246, 2.144075], [-1.349938, 7.033258, 4.268768], [-1.351607, 8.59726, 6.397283], [-1.349938, 7.033258, 8.525798], [-1.348577, 8.592246, 10.650491], [5.408344, -0.004286, 0.004883], [5.408344, 1.568177, 2.141548], [5.408344, 0.009882, 4.268413], [5.408344, 1.571571, 6.397283], [5.408344, 0.009882, 8.526153], [5.408344, 1.568177, 10.653018], [4.058761, 2.348718, 0.004883], [4.057821, 3.907906, 2.138849], [4.054525, 2.350025, 4.266763], [4.057409, 3.912011, 6.397283], [4.054525, 2.350025, 8.527803], [4.057821, 3.907906, 10.655717], [2.689112, 4.665454, 0.004883], [2.701601, 6.244959, 2.139593], [2.705029, 4.69246, 4.269014], [2.706019, 6.254332, 6.397283], [2.705029, 4.69246, 8.525552], [2.701601, 6.244959, 10.654973], [1.358113, 7.031293, 0.004883], [1.350465, 8.592246, 2.144075], [1.351827, 7.033258, 4.268768], [1.353495, 8.59726, 6.397283], [1.351827, 7.033258, 8.525798], [1.350465, 8.592246, 10.650491], [8.059051, 0.024256, 0.004883], [8.119749, 1.571886, 2.130078], [8.114102, 0.010422, 4.265741], [8.114117, 1.57095, 6.397283], [8.114102, 0.010422, 8.528825], [8.119749, 1.571886, 10.664488], [6.757928, 2.348718, 0.004883], [6.758868, 3.907906, 2.138849], [6.762164, 2.350025, 4.266763], [6.759279, 3.912011, 6.397283], [6.762164, 2.350025, 8.527803], [6.758868, 3.907906, 10.655717], [5.408344, 4.685344, 0.004883], [5.408344, 6.245881, 2.149292], [5.408344, 4.693366, 4.268341], [5.408344, 6.257, 6.397283], [5.408344, 4.693366, 8.526225], [5.408344, 6.245881, 10.645274], [4.034787, 6.987044, 0.004883], [4.057557, 8.599619, 2.138689], [4.05503, 7.036537, 4.267116], [4.058836, 8.59841, 6.397283], [4.05503, 7.036537, 8.52745], [4.057557, 8.599619, 10.655877]]}, "relaxed_by_dft_angstrom": {"symbols": ["S", "Ru", "Ru", "Ru", "Ru", "Ru", "Ru", "Ru", "Ru", "Ru", "Ru", "Ru", "Ru", "Ru", "Ru", "Ru", "Ru", "Ru", "Ru", "Ru", "Ru", "Ru", "Ru", "Ru", "Ru", "Ru", "Ru", "Ru", "Ru", "Ru", "Ru", "Ru", "Ru", "Ru", "Ru", "Ru", "Ru", "Ru", "Ru", "Ru", "Ru", "Ru", "Ru", "Ru", "Ru", "Ru", "Ru", "Ru", "Ru", "Ru", "Ru", "Ru", "Ru", "Ru", "Ru", "Ru", "Ru", "Ru", "Ru", "Ru", "Ru", "Ru", "Ru", "Ru", "Ru", "Ru", "Ru", "Ru", "Ru", "Ru", "Ru", "Ru", "Ru", "Ru", "Ru", "Ru", "Ru", "Ru", "Ru", "Ru", "Ru", "Ru", "Ru", "Ru", "Ru", "Ru", "Ru", "Ru", "Ru", "Ru", "Ru", "Ru", "Ru", "Ru", "Ru", "Ru"], "cell": [[10.8148, 0.0, 0.0], [-5.4074, 9.365892, 0.0], [0.0, 0.0, 12.7848]], "positions": [[0.000944, -0.46382, 0.004883], [0.000944, 1.58266, 2.156102], [0.000944, 0.011138, 4.255744], [0.000944, 1.569531, 6.397283], [0.000944, 0.011138, 8.538822], [0.000944, 1.58266, 10.638464], [-1.360772, 2.374607, 0.004883], [-1.349391, 3.916245, 2.14392], [-1.35281, 2.35208, 4.267335], [-1.352303, 3.912774, 6.397283], [-1.35281, 2.35208, 8.527231], [-1.349391, 3.916245, 10.650646], [-2.686536, 4.658207, 0.004883], [-2.701435, 6.242507, 2.140406], [-2.703125, 4.691088, 4.271192], [-2.703403, 6.253239, 6.397283], [-2.703125, 4.691088, 8.523374], [-2.701435, 6.242507, 10.65416], [-4.030736, 6.979993, 0.004883], [-4.053222, 8.602877, 2.131058], [-4.054098, 7.034678, 4.268123], [-4.054578, 8.600013, 6.397283], [-4.054098, 7.034678, 8.526443], [-4.053222, 8.602877, 10.663508], [2.761955, 0.03151, 0.004883], [2.699041, 1.573238, 2.134217], [2.704422, 0.009489, 4.262455], [2.70215, 1.568938, 6.397283], [2.704422, 0.009489, 8.532111], [2.699041, 1.573238, 10.660349], [1.36266, 2.374607, 0.004883], [1.35128, 3.916245, 2.14392], [1.354699, 2.35208, 4.267335], [1.354192, 3.912774, 6.397283], [1.354699, 2.35208, 8.527231], [1.35128, 3.916245, 10.650646], [0.000944, 4.692862, 0.004883], [0.000944, 6.256451, 2.139292], [0.000944, 4.694248, 4.267538], [0.000944, 6.255829, 6.397283], [0.000944, 4.694248, 8.527028], [0.000944, 6.256451, 10.655274], [-1.354724, 7.032124, 0.004883], [-1.348334, 8.593375, 2.141064], [-1.352285, 7.034479, 4.268725], [-1.350645, 8.597721, 6.397283], [-1.352285, 7.034479, 8.525841], [-1.348334, 8.593375, 10.653502], [5.408344, -0.002086, 0.004883], [5.408344, 1.567629, 2.14312], [5.408344, 0.00787, 4.270645], [5.408344, 1.571737, 6.397283], [5.408344, 0.00787, 8.523921], [5.408344, 1.567629, 10.651446], [4.056476, 2.350401, 0.004883], [4.057808, 3.908215, 2.140261], [4.052656, 2.349976, 4.265544], [4.058619, 3.910515, 6.397283], [4.052656, 2.349976, 8.529022], [4.057808, 3.908215, 10.654305], [2.688425, 4.658207, 0.004883], [2.703323, 6.242507, 2.140406], [2.705013, 4.691088, 4.271192], [2.705292, 6.253239, 6.397283], [2.705013, 4.691088, 8.523374], [2.703323, 6.242507, 10.65416], [1.356612, 7.032124, 0.004883], [1.350223, 8.593375, 2.141064], [1.354174, 7.034479, 4.268725], [1.352534, 8.597721, 6.397283], [1.354174, 7.034479, 8.525841], [1.350223, 8.593375, 10.653502], [8.054733, 0.03151, 0.004883], [8.117647, 1.573238, 2.134217], [8.112267, 0.009489, 4.262455], [8.114538, 1.568938, 6.397283], [8.112267, 0.009489, 8.532111], [8.117647, 1.573238, 10.660349], [6.760212, 2.350401, 0.004883], [6.758881, 3.908215, 2.140261], [6.764032, 2.349976, 4.265544], [6.75807, 3.910515, 6.397283], [6.764032, 2.349976, 8.529022], [6.758881, 3.908215, 10.654305], [5.408344, 4.690172, 0.004883], [5.408344, 6.248107, 2.151366], [5.408344, 4.69581, 4.269272], [5.408344, 6.258168, 6.397283], [5.408344, 4.69581, 8.525294], [5.408344, 6.248107, 10.6432], [4.032625, 6.979993, 0.004883], [4.05511, 8.602877, 2.131058], [4.055986, 7.034678, 4.268123], [4.056467, 8.600013, 6.397283], [4.055986, 7.034678, 8.526443], [4.05511, 8.602877, 10.663508]]}}, {"cell": "clean Σ7(21-30) tilt boundary", "k_mesh": [4, 5, 2], "energy_eV": -518367.3519199305, "stress_GPa": [[-1.9468, 0.0, -0.1943], [0.0, -1.3993, 0.0], [-0.1943, 0.0, 0.2941]], "total_site_moment_bohr_magnetons": 0.0, "start_made_by": "relaxation in the learned potential PET-OMat", "start_angstrom": {"symbols": ["Ru", "Ru", "Ru", "Ru", "Ru", "Ru", "Ru", "Ru", "Ru", "Ru", "Ru", "Ru", "Ru", "Ru", "Ru", "Ru", "Ru", "Ru", "Ru", "Ru", "Ru", "Ru", "Ru", "Ru", "Ru", "Ru", "Ru", "Ru", "Ru", "Ru", "Ru", "Ru", "Ru", "Ru", "Ru", "Ru", "Ru", "Ru", "Ru", "Ru", "Ru", "Ru", "Ru", "Ru", "Ru", "Ru", "Ru", "Ru", "Ru", "Ru", "Ru", "Ru", "Ru", "Ru", "Ru", "Ru", "Ru", "Ru", "Ru", "Ru", "Ru", "Ru", "Ru", "Ru", "Ru", "Ru", "Ru", "Ru", "Ru", "Ru", "Ru", "Ru", "Ru", "Ru", "Ru", "Ru", "Ru", "Ru", "Ru", "Ru", "Ru", "Ru", "Ru", "Ru", "Ru", "Ru", "Ru", "Ru"], "cell": [[8.5232, 0.0, 0.0], [0.0, 7.153318, 0.0], [1.70464, 0.0, 19.963102]], "positions": [[2.776011, 2.467743, 15.39918], [4.81435, 0.773659, 15.719902], [2.808859, 4.809463, 16.422258], [4.910156, 3.308868, 16.615351], [2.728512, 0.270566, 17.133561], [4.891483, 5.930057, 17.470215], [2.756211, 2.788362, 18.078582], [4.881137, 1.284975, 18.338855], [2.767071, 5.379304, 18.95498], [4.892705, 3.832356, 19.229319], [2.755168, 0.773532, 19.828741], [3.191268, 6.391709, 0.158224], [1.053731, 3.332886, 0.757645], [3.179365, 1.785938, 1.031984], [1.065299, 5.880266, 1.648109], [3.190225, 4.376879, 1.908382], [1.054953, 1.235184, 2.516749], [3.217925, 6.894676, 2.853404], [1.03628, 3.856374, 3.371614], [3.137577, 2.355778, 3.564706], [1.132086, 6.391582, 4.267062], [3.170425, 4.697498, 4.587784], [1.891945, 6.044402, 14.569336], [4.115206, 4.350318, 14.248614], [1.859097, 1.232805, 13.546257], [4.0194, 6.885527, 13.353165], [1.939445, 3.847225, 12.834955], [4.038073, 2.353398, 12.4983], [1.911745, 6.365021, 11.889934], [4.048419, 4.861634, 11.62966], [1.900885, 1.802645, 11.013536], [4.036851, 0.255697, 10.739197], [1.912788, 4.350191, 10.139775], [4.033648, 2.81505, 9.847189], [1.909585, 6.909545, 9.247768], [4.045551, 5.362597, 8.973429], [1.898017, 2.303607, 8.357304], [4.034691, 0.800221, 8.097031], [1.908363, 4.811843, 7.488664], [4.006992, 3.318017, 7.15201], [1.927036, 0.279715, 6.6338], [4.087339, 5.932437, 6.440707], [1.83123, 2.814923, 5.738351], [4.054491, 1.120839, 5.417629], [7.037611, 2.467743, 15.39918], [9.07595, 0.773659, 15.719902], [7.070459, 4.809463, 16.422258], [9.171756, 3.308868, 16.615351], [6.990112, 0.270566, 17.133561], [9.153083, 5.930057, 17.470215], [7.017811, 2.788362, 18.078582], [9.142737, 1.284975, 18.338855], [7.028671, 5.379304, 18.95498], [9.154305, 3.832356, 19.229319], [7.016768, 0.773532, 19.828741], [7.452868, 6.391709, 0.158224], [5.315331, 3.332886, 0.757645], [7.440965, 1.785938, 1.031984], [5.326899, 5.880266, 1.648109], [7.451825, 4.376879, 1.908382], [5.316553, 1.235184, 2.516749], [7.479525, 6.894676, 2.853404], [5.29788, 3.856374, 3.371614], [7.399177, 2.355778, 3.564706], [5.393686, 6.391582, 4.267062], [7.432025, 4.697498, 4.587784], [6.153545, 6.044402, 14.569336], [8.376806, 4.350318, 14.248614], [6.120697, 1.232805, 13.546257], [8.281, 6.885527, 13.353165], [6.201045, 3.847225, 12.834955], [8.299673, 2.353398, 12.4983], [6.173345, 6.365021, 11.889934], [8.310019, 4.861634, 11.62966], [6.162485, 1.802645, 11.013536], [8.298451, 0.255697, 10.739197], [6.174388, 4.350191, 10.139775], [8.295248, 2.81505, 9.847189], [6.171185, 6.909545, 9.247768], [8.307151, 5.362597, 8.973429], [6.159617, 2.303607, 8.357304], [8.296291, 0.800221, 8.097031], [6.169963, 4.811843, 7.488664], [8.268592, 3.318017, 7.15201], [6.188636, 0.279715, 6.6338], [8.348939, 5.932437, 6.440707], [6.09283, 2.814923, 5.738351], [8.316091, 1.120839, 5.417629]]}, "relaxed_by_dft_angstrom": {"symbols": ["Ru", "Ru", "Ru", "Ru", "Ru", "Ru", "Ru", "Ru", "Ru", "Ru", "Ru", "Ru", "Ru", "Ru", "Ru", "Ru", "Ru", "Ru", "Ru", "Ru", "Ru", "Ru", "Ru", "Ru", "Ru", "Ru", "Ru", "Ru", "Ru", "Ru", "Ru", "Ru", "Ru", "Ru", "Ru", "Ru", "Ru", "Ru", "Ru", "Ru", "Ru", "Ru", "Ru", "Ru", "Ru", "Ru", "Ru", "Ru", "Ru", "Ru", "Ru", "Ru", "Ru", "Ru", "Ru", "Ru", "Ru", "Ru", "Ru", "Ru", "Ru", "Ru", "Ru", "Ru", "Ru", "Ru", "Ru", "Ru", "Ru", "Ru", "Ru", "Ru", "Ru", "Ru", "Ru", "Ru", "Ru", "Ru", "Ru", "Ru", "Ru", "Ru", "Ru", "Ru", "Ru", "Ru", "Ru", "Ru"], "cell": [[8.5232, 0.0, 0.0], [0.0, 7.153318, 0.0], [1.70464, 0.0, 19.963102]], "positions": [[2.792939, 2.470579, 15.385663], [4.820038, 0.774963, 15.722525], [2.79721, 4.809615, 16.422747], [4.915034, 3.316141, 16.624051], [2.727698, 0.266132, 17.116726], [4.895806, 5.927528, 17.459346], [2.752251, 2.7919, 18.072593], [4.882865, 1.288611, 18.333454], [2.772863, 5.387952, 18.953972], [4.893718, 3.840813, 19.221853], [2.755332, 0.76991, 19.826138], [3.191104, 6.395331, 0.160826], [1.052719, 3.324428, 0.765111], [3.173573, 1.777289, 1.032992], [1.063571, 5.87663, 1.65351], [3.194185, 4.373341, 1.914371], [1.05063, 1.237713, 2.527618], [3.218738, 6.89911, 2.870238], [1.031402, 3.849101, 3.362913], [3.149226, 2.355627, 3.564217], [1.126398, 6.390279, 4.264439], [3.153497, 4.694662, 4.601301], [1.875017, 6.047238, 14.582852], [4.109518, 4.351622, 14.24599], [1.870746, 1.232956, 13.545768], [4.014522, 6.8928, 13.344464], [1.940258, 3.842791, 12.851789], [4.03375, 2.350869, 12.509169], [1.915705, 6.368559, 11.895922], [4.046691, 4.86527, 11.635061], [1.895093, 1.811293, 11.014543], [4.035839, 0.264154, 10.746662], [1.912624, 4.346569, 10.142377], [4.033812, 2.818672, 9.844587], [1.910598, 6.901087, 9.240302], [4.051343, 5.353948, 8.972421], [1.899745, 2.299971, 8.351903], [4.030731, 0.796682, 8.091042], [1.912686, 4.814372, 7.477795], [4.006178, 3.322451, 7.135175], [1.931914, 0.272442, 6.6425], [4.07569, 5.932286, 6.441196], [1.836918, 2.81362, 5.740974], [4.071419, 1.118003, 5.404112], [7.054539, 2.470579, 15.385663], [9.081638, 0.774963, 15.722525], [7.05881, 4.809615, 16.422747], [9.176634, 3.316141, 16.624051], [6.989298, 0.266132, 17.116726], [9.157406, 5.927528, 17.459346], [7.013851, 2.7919, 18.072593], [9.144465, 1.288611, 18.333454], [7.034463, 5.387952, 18.953972], [9.155318, 3.840813, 19.221853], [7.016932, 0.76991, 19.826138], [7.452704, 6.395331, 0.160826], [5.314319, 3.324428, 0.765111], [7.435173, 1.777289, 1.032992], [5.325171, 5.87663, 1.65351], [7.455785, 4.373341, 1.914371], [5.31223, 1.237713, 2.527618], [7.480338, 6.89911, 2.870238], [5.293002, 3.849101, 3.362913], [7.410826, 2.355627, 3.564217], [5.387998, 6.390279, 4.264439], [7.415097, 4.694662, 4.601301], [6.136617, 6.047238, 14.582852], [8.371118, 4.351622, 14.24599], [6.132346, 1.232956, 13.545768], [8.276122, 6.8928, 13.344464], [6.201858, 3.842791, 12.851789], [8.29535, 2.350869, 12.509169], [6.177305, 6.368559, 11.895922], [8.308291, 4.86527, 11.635061], [6.156693, 1.811293, 11.014543], [8.297439, 0.264154, 10.746662], [6.174224, 4.346569, 10.142377], [8.295412, 2.818672, 9.844587], [6.172198, 6.901087, 9.240302], [8.312943, 5.353948, 8.972421], [6.161345, 2.299971, 8.351903], [8.292331, 0.796682, 8.091042], [6.174286, 4.814372, 7.477795], [8.267778, 3.322451, 7.135175], [6.193514, 0.272442, 6.6425], [8.33729, 5.932286, 6.441196], [6.098518, 2.81362, 5.740974], [8.333019, 1.118003, 5.404112]]}}, {"cell": "Σ7(21-30) tilt boundary with one S", "site": "in place of one Ru, 0.3 Å from site 1, 10 neighbours at 2.35–2.78 Å and the next at 3.36", "energy_from_the_grain_eV": -1.992, "k_mesh": [4, 5, 2], "energy_eV": -513382.5885664304, "stress_GPa": [[-1.6535, -0.0496, 0.2894], [-0.0496, -0.94, -0.9246], [0.2894, -0.9246, 1.5044]], "total_site_moment_bohr_magnetons": 0.0, "start_made_by": "relaxation in the learned potential PET-OMat", "start_angstrom": {"symbols": ["Ru", "Ru", "S", "Ru", "Ru", "Ru", "Ru", "Ru", "Ru", "Ru", "Ru", "Ru", "Ru", "Ru", "Ru", "Ru", "Ru", "Ru", "Ru", "Ru", "Ru", "Ru", "Ru", "Ru", "Ru", "Ru", "Ru", "Ru", "Ru", "Ru", "Ru", "Ru", "Ru", "Ru", "Ru", "Ru", "Ru", "Ru", "Ru", "Ru", "Ru", "Ru", "Ru", "Ru", "Ru", "Ru", "Ru", "Ru", "Ru", "Ru", "Ru", "Ru", "Ru", "Ru", "Ru", "Ru", "Ru", "Ru", "Ru", "Ru", "Ru", "Ru", "Ru", "Ru", "Ru", "Ru", "Ru", "Ru", "Ru", "Ru", "Ru", "Ru", "Ru", "Ru", "Ru", "Ru", "Ru", "Ru", "Ru", "Ru", "Ru", "Ru", "Ru", "Ru", "Ru", "Ru", "Ru", "Ru"], "cell": [[8.5232, 0.0, 0.0], [0.0, 7.153318, 0.0], [1.70464, 0.0, 19.963102]], "positions": [[2.718321, 2.565879, 15.35181], [4.804978, 0.836458, 15.694319], [3.061268, 4.851817, 16.54509], [4.901471, 3.348185, 16.625926], [2.695062, 0.368958, 17.086497], [4.886273, 5.99161, 17.434636], [2.723497, 2.820664, 18.066782], [4.867136, 1.330326, 18.323701], [2.737248, 5.422465, 18.90404], [4.874753, 3.880799, 19.21631], [2.731643, 0.820591, 19.7919], [3.168329, 6.430228, 0.145925], [1.031713, 3.360571, 0.748431], [3.154204, 1.811102, 1.022843], [1.044675, 5.903873, 1.620438], [3.175019, 4.401129, 1.907194], [1.036981, 1.267073, 2.514521], [3.200639, 6.924846, 2.856889], [1.017305, 3.87203, 3.356696], [3.139767, 2.375833, 3.565955], [1.116097, 6.409186, 4.247356], [3.135496, 4.715634, 4.600124], [1.901795, 5.978259, 14.793642], [4.132077, 4.329748, 14.247377], [1.926996, 1.154753, 13.598218], [4.027709, 6.844008, 13.3725], [1.959915, 3.794103, 12.886359], [4.055116, 2.310507, 12.524225], [1.93233, 6.313628, 11.92883], [4.059678, 4.820441, 11.642588], [1.910057, 1.772185, 11.053953], [4.049965, 0.228875, 10.772146], [1.927174, 4.308653, 10.153614], [4.046928, 2.783579, 9.860528], [1.924274, 6.868245, 9.268841], [4.064596, 5.324655, 8.986474], [1.91222, 2.266947, 8.367418], [4.039145, 0.76589, 8.104852], [1.924269, 4.790334, 7.497032], [4.015932, 3.297174, 7.152841], [1.935481, 0.249649, 6.650984], [4.086045, 5.910146, 6.446462], [1.842867, 2.804904, 5.747348], [4.065737, 1.111535, 5.412553], [7.027917, 2.501517, 15.384634], [9.042646, 0.810266, 15.717199], [7.039837, 4.838309, 16.420675], [9.131783, 3.372116, 16.616155], [6.967253, 0.308858, 17.106671], [9.120409, 5.984332, 17.401332], [6.995014, 2.832616, 18.071339], [9.108272, 1.334549, 18.326802], [7.019926, 5.42736, 18.944504], [9.130866, 3.881005, 19.207328], [6.99758, 0.801988, 19.822233], [7.43443, 6.432203, 0.147359], [5.294717, 3.360421, 0.756002], [7.415168, 1.813208, 1.025205], [5.30783, 5.905536, 1.642964], [7.437924, 4.400657, 1.908541], [5.298345, 1.265578, 2.524121], [7.468101, 6.926152, 2.855143], [5.277764, 3.869654, 3.361861], [7.406567, 2.376948, 3.566716], [5.378709, 6.40878, 4.253203], [7.398348, 4.716455, 4.600522], [6.138594, 6.049791, 14.590547], [8.374471, 4.337787, 14.253359], [6.162636, 1.200726, 13.546741], [8.316685, 6.844254, 13.378844], [6.21041, 3.811385, 12.865534], [8.31893, 2.310497, 12.545785], [6.2013, 6.331077, 11.912385], [8.329975, 4.819113, 11.650366], [6.175333, 1.779011, 11.029659], [8.31744, 0.227625, 10.773668], [6.189405, 4.314016, 10.153276], [8.312728, 2.783219, 9.863779], [6.185836, 6.871657, 9.255581], [8.325772, 5.325406, 8.987135], [6.173826, 2.268106, 8.362393], [8.305081, 0.765472, 8.106196], [6.185478, 4.790403, 7.491087], [8.278488, 3.297005, 7.156155], [6.197932, 0.249893, 6.650469], [8.351249, 5.908542, 6.447115], [6.107316, 2.803085, 5.746197], [8.328408, 1.109273, 5.412697]]}, "relaxed_by_dft_angstrom": {"symbols": ["Ru", "Ru", "S", "Ru", "Ru", "Ru", "Ru", "Ru", "Ru", "Ru", "Ru", "Ru", "Ru", "Ru", "Ru", "Ru", "Ru", "Ru", "Ru", "Ru", "Ru", "Ru", "Ru", "Ru", "Ru", "Ru", "Ru", "Ru", "Ru", "Ru", "Ru", "Ru", "Ru", "Ru", "Ru", "Ru", "Ru", "Ru", "Ru", "Ru", "Ru", "Ru", "Ru", "Ru", "Ru", "Ru", "Ru", "Ru", "Ru", "Ru", "Ru", "Ru", "Ru", "Ru", "Ru", "Ru", "Ru", "Ru", "Ru", "Ru", "Ru", "Ru", "Ru", "Ru", "Ru", "Ru", "Ru", "Ru", "Ru", "Ru", "Ru", "Ru", "Ru", "Ru", "Ru", "Ru", "Ru", "Ru", "Ru", "Ru", "Ru", "Ru", "Ru", "Ru", "Ru", "Ru", "Ru", "Ru"], "cell": [[8.5232, 0.0, 0.0], [0.0, 7.153318, 0.0], [1.70464, 0.0, 19.963102]], "positions": [[2.713043, 2.553161, 15.33446], [4.809369, 0.839112, 15.687162], [2.978839, 4.841587, 16.613391], [4.894893, 3.360902, 16.614972], [2.695123, 0.388598, 17.085276], [4.862696, 5.994349, 17.423867], [2.726005, 2.828812, 18.061029], [4.85731, 1.331075, 18.319921], [2.736955, 5.433119, 18.929055], [4.883137, 3.885082, 19.216178], [2.729811, 0.830493, 19.798893], [3.165363, 6.439435, 0.147785], [1.036637, 3.370371, 0.745308], [3.15227, 1.819565, 1.025182], [1.043966, 5.908719, 1.626615], [3.17676, 4.406331, 1.907575], [1.035001, 1.274681, 2.518972], [3.200941, 6.929929, 2.857697], [1.017276, 3.87621, 3.357332], [3.144659, 2.381284, 3.56655], [1.11627, 6.415439, 4.245214], [3.132747, 4.720611, 4.600574], [1.919946, 5.986327, 14.816599], [4.130449, 4.316836, 14.245772], [1.923721, 1.142164, 13.598285], [4.0268, 6.831394, 13.372814], [1.959451, 3.797406, 12.870752], [4.056461, 2.300168, 12.524382], [1.934678, 6.301277, 11.917304], [4.063714, 4.811907, 11.641676], [1.91304, 1.760476, 11.052045], [4.058541, 0.219188, 10.771156], [1.934419, 4.300869, 10.151066], [4.049435, 2.774407, 9.8552], [1.92921, 6.864812, 9.270466], [4.066548, 5.31905, 8.987692], [1.911722, 2.258661, 8.36514], [4.04154, 0.757557, 8.106036], [1.925377, 4.783466, 7.492628], [4.018214, 3.290039, 7.153337], [1.935067, 0.242965, 6.650601], [4.097238, 5.902228, 6.447216], [1.846503, 2.800254, 5.745349], [4.058417, 1.10747, 5.417488], [7.008337, 2.516179, 15.394054], [9.043033, 0.827419, 15.715241], [7.052117, 4.865039, 16.414844], [9.133048, 3.38964, 16.604857], [6.966849, 0.317894, 17.112469], [9.122836, 5.998004, 17.408276], [6.995072, 2.84397, 18.070974], [9.115086, 1.340055, 18.32702], [7.017637, 5.435624, 18.942644], [9.122746, 3.88467, 19.211576], [6.996759, 0.810992, 19.820947], [7.431679, 6.441245, 0.15888], [5.295827, 3.361674, 0.757193], [7.415003, 1.823919, 1.02605], [5.304826, 5.911109, 1.645764], [7.437679, 4.408063, 1.906962], [5.297565, 1.271684, 2.517393], [7.466417, 6.929772, 2.858504], [5.276703, 3.875708, 3.362919], [7.405513, 2.383611, 3.568451], [5.376505, 6.418027, 4.247294], [7.397339, 4.722174, 4.598041], [6.133238, 6.038575, 14.587413], [8.398912, 4.326849, 14.237975], [6.177042, 1.19445, 13.547146], [8.316415, 6.822696, 13.383336], [6.211502, 3.804844, 12.87478], [8.325102, 2.303835, 12.53293], [6.204539, 6.318852, 11.904919], [8.330283, 4.811462, 11.640206], [6.172685, 1.770767, 11.031017], [8.325688, 0.217611, 10.774119], [6.193719, 4.3064, 10.149414], [8.312647, 2.773132, 9.858393], [6.191305, 6.866024, 9.256077], [8.327716, 5.319, 8.986161], [6.175038, 2.262018, 8.358538], [8.306469, 0.756872, 8.105376], [6.186818, 4.784259, 7.492717], [8.281631, 3.293063, 7.156277], [6.196709, 0.247674, 6.647636], [8.35763, 5.902002, 6.447941], [6.109644, 2.802075, 5.745073], [8.326006, 1.10661, 5.411837]]}}, {"cell": "Σ7(21-30) tilt boundary with one S", "site": "interstitial, 8 neighbours at 2.17–2.65 Å and the next at 3.17", "energy_from_the_grain_eV": -1.841, "k_mesh": [4, 5, 2], "energy_eV": -519272.98250150215, "stress_GPa": [[-4.3236, -0.5114, -0.0011], [-0.5114, -3.8642, -0.3092], [-0.0011, -0.3092, -3.9568]], "total_site_moment_bohr_magnetons": 0.0, "start_made_by": "relaxation in the learned potential PET-OMat", "start_angstrom": {"symbols": ["Ru", "Ru", "Ru", "Ru", "Ru", "Ru", "Ru", "Ru", "Ru", "Ru", "Ru", "Ru", "Ru", "Ru", "Ru", "Ru", "Ru", "Ru", "Ru", "Ru", "Ru", "Ru", "Ru", "Ru", "Ru", "Ru", "Ru", "Ru", "Ru", "Ru", "Ru", "Ru", "Ru", "Ru", "Ru", "Ru", "Ru", "Ru", "Ru", "Ru", "Ru", "Ru", "Ru", "Ru", "Ru", "Ru", "Ru", "Ru", "Ru", "Ru", "Ru", "Ru", "Ru", "Ru", "Ru", "Ru", "Ru", "Ru", "Ru", "Ru", "Ru", "Ru", "Ru", "Ru", "Ru", "Ru", "Ru", "Ru", "Ru", "Ru", "Ru", "Ru", "Ru", "Ru", "Ru", "Ru", "Ru", "Ru", "Ru", "Ru", "Ru", "Ru", "Ru", "Ru", "Ru", "Ru", "Ru", "Ru", "S"], "cell": [[8.5232, 0.0, 0.0], [0.0, 7.153318, 0.0], [1.70464, 0.0, 19.963102]], "positions": [[2.811363, 2.471219, 15.373616], [4.821623, 0.787691, 15.722099], [2.805213, 4.798493, 16.418216], [4.927488, 3.312844, 16.609822], [2.734523, 0.259332, 17.09236], [4.904852, 5.920207, 17.428679], [2.762466, 2.783925, 18.050945], [4.889058, 1.280124, 18.309503], [2.780667, 5.381349, 18.929044], [4.904508, 3.832321, 19.195618], [2.768029, 0.760304, 19.790753], [3.194232, 6.377404, 0.129733], [1.064861, 3.316564, 0.73247], [3.179327, 1.764711, 0.997274], [1.072971, 5.866074, 1.620213], [3.196758, 4.348203, 1.882702], [1.071621, 1.22839, 2.470956], [3.186469, 6.87707, 2.799309], [1.074384, 3.859726, 3.34358], [3.146617, 2.322121, 3.55897], [1.134259, 6.414663, 4.268361], [3.150878, 4.674299, 4.593499], [1.863111, 6.057594, 14.607565], [4.108721, 4.371019, 14.261936], [1.861001, 1.236574, 13.558154], [4.004402, 6.90012, 13.37559], [1.935684, 3.850497, 12.882505], [4.02572, 2.363938, 12.547046], [1.909459, 6.373042, 11.934328], [4.039659, 4.873722, 11.669256], [1.887845, 1.828353, 11.050115], [4.02547, 0.278754, 10.798084], [1.905869, 4.353553, 10.180942], [4.028173, 2.832652, 9.883097], [1.899633, 6.914855, 9.299193], [4.035942, 5.378432, 9.025405], [1.897808, 2.306746, 8.396602], [4.02074, 0.798866, 8.165067], [1.904969, 4.827792, 7.526595], [4.015767, 3.348183, 7.191041], [1.91828, 0.253605, 6.711477], [4.023065, 5.931368, 6.476146], [1.862341, 2.838067, 5.772335], [4.00155, 1.190452, 5.517743], [7.073972, 2.471106, 15.372539], [9.083796, 0.788592, 15.718209], [7.067217, 4.796644, 16.41552], [9.190678, 3.313833, 16.609188], [6.995338, 0.257924, 17.091984], [9.168672, 5.923022, 17.425938], [7.02081, 2.779204, 18.045684], [9.15592, 1.28227, 18.30486], [7.042753, 5.381618, 18.921681], [9.16334, 3.834435, 19.192833], [7.024945, 0.750477, 19.771623], [7.460246, 6.392756, 0.124829], [5.321886, 3.296429, 0.735399], [7.455275, 1.771437, 0.970106], [5.321562, 5.839304, 1.596455], [7.468252, 4.379863, 1.864843], [5.297192, 1.215475, 2.419031], [7.499397, 6.862224, 2.790473], [5.301811, 3.827221, 3.311408], [7.496255, 2.41034, 3.473357], [5.274649, 6.247588, 4.2312], [7.4796, 4.741563, 4.549202], [6.122988, 6.058249, 14.610132], [8.371909, 4.371399, 14.260799], [6.12074, 1.236734, 13.559893], [8.266456, 6.899742, 13.376308], [6.197861, 3.851764, 12.885515], [8.286894, 2.364228, 12.548511], [6.171373, 6.375097, 11.937355], [8.302647, 4.873668, 11.666147], [6.150381, 1.832046, 11.051397], [8.292913, 0.279337, 10.800749], [6.166134, 4.358122, 10.181775], [8.290509, 2.831856, 9.881619], [6.165581, 6.91559, 9.324437], [8.311177, 5.378423, 9.023694], [6.158323, 2.313622, 8.404183], [8.28864, 0.801479, 8.157912], [6.162592, 4.869141, 7.561307], [8.277556, 3.357506, 7.207077], [6.172165, 0.228373, 6.759537], [8.331614, 5.936427, 6.46142], [6.139065, 2.949393, 5.770388], [8.388873, 1.179005, 5.542774], [6.204614, 1.016026, 4.60554]]}, "relaxed_by_dft_angstrom": {"symbols": ["Ru", "Ru", "Ru", "Ru", "Ru", "Ru", "Ru", "Ru", "Ru", "Ru", "Ru", "Ru", "Ru", "Ru", "Ru", "Ru", "Ru", "Ru", "Ru", "Ru", "Ru", "Ru", "Ru", "Ru", "Ru", "Ru", "Ru", "Ru", "Ru", "Ru", "Ru", "Ru", "Ru", "Ru", "Ru", "Ru", "Ru", "Ru", "Ru", "Ru", "Ru", "Ru", "Ru", "Ru", "Ru", "Ru", "Ru", "Ru", "Ru", "Ru", "Ru", "Ru", "Ru", "Ru", "Ru", "Ru", "Ru", "Ru", "Ru", "Ru", "Ru", "Ru", "Ru", "Ru", "Ru", "Ru", "Ru", "Ru", "Ru", "Ru", "Ru", "Ru", "Ru", "Ru", "Ru", "Ru", "Ru", "Ru", "Ru", "Ru", "Ru", "Ru", "Ru", "Ru", "Ru", "Ru", "Ru", "Ru", "S"], "cell": [[8.5232, 0.0, 0.0], [0.0, 7.153318, 0.0], [1.70464, 0.0, 19.963102]], "positions": [[2.814176, 2.467863, 15.37466], [4.826459, 0.789649, 15.720771], [2.815049, 4.795771, 16.418891], [4.933458, 3.30983, 16.606242], [2.742726, 0.25925, 17.085708], [4.911509, 5.919828, 17.416815], [2.770028, 2.779759, 18.050759], [4.902537, 1.277432, 18.308478], [2.789032, 5.38589, 18.925111], [4.911323, 3.831672, 19.1934], [2.780248, 0.759698, 19.784239], [3.20453, 6.374143, 0.126222], [1.076747, 3.321056, 0.726619], [3.190039, 1.767744, 0.982518], [1.088361, 5.865127, 1.61959], [3.204236, 4.351348, 1.873636], [1.086028, 1.236064, 2.445315], [3.199339, 6.868611, 2.789611], [1.089546, 3.86078, 3.340145], [3.158699, 2.323193, 3.558829], [1.145687, 6.438928, 4.266403], [3.17696, 4.675089, 4.579454], [1.860299, 6.051816, 14.609797], [4.104685, 4.374638, 14.264217], [1.853512, 1.234344, 13.559291], [3.999829, 6.897202, 13.380313], [1.929245, 3.848303, 12.888115], [4.018731, 2.36327, 12.556533], [1.901329, 6.370409, 11.935315], [4.030942, 4.873298, 11.674267], [1.877969, 1.830539, 11.053604], [4.015698, 0.279106, 10.802884], [1.897771, 4.351619, 10.184465], [4.015691, 2.831467, 9.88712], [1.88965, 6.912315, 9.307209], [4.025494, 5.383579, 9.031477], [1.885496, 2.302542, 8.399231], [4.014299, 0.789796, 8.172943], [1.888771, 4.825511, 7.547023], [4.002089, 3.348395, 7.210541], [1.902733, 0.253887, 6.71771], [4.024045, 5.921714, 6.478346], [1.853312, 2.849905, 5.771935], [3.967989, 1.200534, 5.53825], [7.077705, 2.46586, 15.371103], [9.089239, 0.791555, 15.71577], [7.072974, 4.79339, 16.414594], [9.195978, 3.31225, 16.6075], [7.002218, 0.25544, 17.084777], [9.176585, 5.921992, 17.410791], [7.031267, 2.777979, 18.047679], [9.167171, 1.276593, 18.298204], [7.057201, 5.381706, 18.91451], [9.171502, 3.832641, 19.191798], [7.037066, 0.749918, 19.76581], [7.470428, 6.390133, 0.127918], [5.33547, 3.2932, 0.726659], [7.468447, 1.771378, 0.963353], [5.336094, 5.834677, 1.59657], [7.474145, 4.377726, 1.867666], [5.303396, 1.202946, 2.395995], [7.521976, 6.863947, 2.780774], [5.310124, 3.834332, 3.310499], [7.502149, 2.383934, 3.461052], [5.297865, 6.255862, 4.231558], [7.502544, 4.729067, 4.545421], [6.122747, 6.052641, 14.608866], [8.369414, 4.374646, 14.262651], [6.110089, 1.236628, 13.561226], [8.262296, 6.898944, 13.379514], [6.19354, 3.852035, 12.893514], [8.279015, 2.362458, 12.559798], [6.163949, 6.375591, 11.938168], [8.292937, 4.874006, 11.669827], [6.141583, 1.832517, 11.054422], [8.286063, 0.27903, 10.803], [6.155434, 4.359824, 10.184483], [8.279897, 2.83013, 9.883199], [6.153792, 6.918754, 9.332658], [8.297603, 5.380551, 9.029401], [6.142515, 2.319805, 8.415256], [8.273677, 0.796743, 8.161301], [6.148966, 4.868722, 7.585482], [8.264764, 3.355892, 7.229156], [6.166855, 0.241075, 6.737866], [8.318721, 5.930398, 6.458878], [6.122915, 2.964678, 5.781527], [8.384903, 1.170097, 5.536481], [6.152435, 1.061168, 4.602096]]}}, {"cell": "Σ7(21-30) tilt boundary with one S", "site": "in place of one Ru, 0.4 Å from site 3, 5 neighbours at 2.25–2.58 Å and the next at 2.92", "energy_from_the_grain_eV": -1.841, "k_mesh": [4, 5, 2], "energy_eV": -513382.44814959733, "stress_GPa": [[-1.914, -0.0824, 0.6199], [-0.0824, -1.1951, 1.4521], [0.6199, 1.4521, -0.2733]], "total_site_moment_bohr_magnetons": 0.0, "start_made_by": "relaxation in the learned potential PET-OMat", "start_angstrom": {"symbols": ["Ru", "Ru", "Ru", "Ru", "Ru", "Ru", "Ru", "Ru", "Ru", "Ru", "Ru", "Ru", "Ru", "Ru", "Ru", "Ru", "Ru", "Ru", "Ru", "Ru", "Ru", "Ru", "Ru", "Ru", "Ru", "Ru", "Ru", "Ru", "Ru", "Ru", "Ru", "Ru", "Ru", "Ru", "Ru", "Ru", "Ru", "Ru", "Ru", "Ru", "Ru", "Ru", "Ru", "Ru", "Ru", "Ru", "Ru", "Ru", "Ru", "Ru", "Ru", "Ru", "Ru", "Ru", "Ru", "Ru", "Ru", "Ru", "Ru", "Ru", "Ru", "Ru", "Ru", "Ru", "Ru", "S", "Ru", "Ru", "Ru", "Ru", "Ru", "Ru", "Ru", "Ru", "Ru", "Ru", "Ru", "Ru", "Ru", "Ru", "Ru", "Ru", "Ru", "Ru", "Ru", "Ru", "Ru", "Ru"], "cell": [[8.5232, 0.0, 0.0], [0.0, 7.153318, 0.0], [1.70464, 0.0, 19.963102]], "positions": [[2.796754, 2.493913, 15.387936], [4.836349, 0.807312, 15.724058], [2.825367, 4.849528, 16.428033], [4.931084, 3.358251, 16.627356], [2.749518, 0.312699, 17.123886], [4.921853, 5.975211, 17.46329], [2.773689, 2.846323, 18.0764], [4.909421, 1.34355, 18.334596], [2.803296, 5.445283, 18.955397], [4.919906, 3.895723, 19.224821], [2.788137, 0.831999, 19.823139], [3.225419, 6.454898, 0.163101], [1.090073, 3.387455, 0.771128], [3.209517, 1.836234, 1.036255], [1.097033, 5.961722, 1.643632], [3.200989, 4.439628, 1.924384], [1.10235, 1.316104, 2.508475], [3.283821, 6.961097, 2.891821], [1.047238, 3.984105, 3.399098], [3.164143, 2.416923, 3.581414], [1.199109, 6.488284, 4.23151], [3.17131, 4.736391, 4.607832], [1.85097, 6.027408, 14.591424], [4.10295, 4.341594, 14.239392], [1.869302, 1.204337, 13.553771], [3.997445, 6.867793, 13.354202], [1.924451, 3.807035, 12.855466], [4.020125, 2.316213, 12.524873], [1.896625, 6.331165, 11.902252], [4.027031, 4.826473, 11.641059], [1.875455, 1.768352, 11.023244], [4.015317, 0.222606, 10.756975], [1.886547, 4.298416, 10.143605], [4.009156, 2.771492, 9.854101], [1.882237, 6.846847, 9.246578], [4.017386, 5.307112, 8.989273], [1.874761, 2.230205, 8.355414], [3.996514, 0.741245, 8.098258], [1.878984, 4.764563, 7.467818], [3.972414, 3.267389, 7.163944], [1.884724, 0.1906, 6.640358], [4.075734, 5.884889, 6.463048], [1.83494, 2.772473, 5.735358], [4.040176, 1.070817, 5.412475], [7.059022, 2.494957, 15.389378], [9.096793, 0.806356, 15.72309], [7.08907, 4.849088, 16.428476], [9.194017, 3.35973, 16.626879], [7.011521, 0.312177, 17.128234], [9.182756, 5.97544, 17.460211], [7.038149, 2.843981, 18.073531], [9.169716, 1.347025, 18.333497], [7.059687, 5.440289, 18.957525], [9.182356, 3.897109, 19.240881], [7.045723, 0.828928, 19.831571], [7.481001, 6.461488, 0.151837], [5.335877, 3.382438, 0.767545], [7.467671, 1.835813, 1.050499], [5.359395, 5.937718, 1.656095], [7.487991, 4.448311, 1.861189], [5.345401, 1.318747, 2.556872], [7.529317, 7.024873, 2.833496], [5.294892, 3.895985, 3.336466], [7.500241, 2.435099, 3.575525], [5.464525, 6.420493, 4.279005], [7.09325, 4.494865, 4.735319], [6.113347, 6.027393, 14.594319], [8.366822, 4.339883, 14.236886], [6.132762, 1.204051, 13.555918], [8.259799, 6.865388, 13.350382], [6.189708, 3.8067, 12.861232], [8.282449, 2.313868, 12.520307], [6.159485, 6.330181, 11.906359], [8.290426, 4.82583, 11.630073], [6.136831, 1.769804, 11.028778], [8.277227, 0.220023, 10.752133], [6.155377, 4.300445, 10.155016], [8.275417, 2.757062, 9.844493], [6.150069, 6.847236, 9.255722], [8.290588, 5.305112, 8.953086], [6.13789, 2.235738, 8.366124], [8.271884, 0.700511, 8.080229], [6.139193, 4.747404, 7.543041], [8.266541, 3.24382, 7.203373], [6.163973, 0.22531, 6.672175], [8.247899, 5.788596, 6.308612], [6.083051, 2.771088, 5.768807], [8.290177, 1.065327, 5.41102]]}, "relaxed_by_dft_angstrom": {"symbols": ["Ru", "Ru", "Ru", "Ru", "Ru", "Ru", "Ru", "Ru", "Ru", "Ru", "Ru", "Ru", "Ru", "Ru", "Ru", "Ru", "Ru", "Ru", "Ru", "Ru", "Ru", "Ru", "Ru", "Ru", "Ru", "Ru", "Ru", "Ru", "Ru", "Ru", "Ru", "Ru", "Ru", "Ru", "Ru", "Ru", "Ru", "Ru", "Ru", "Ru", "Ru", "Ru", "Ru", "Ru", "Ru", "Ru", "Ru", "Ru", "Ru", "Ru", "Ru", "Ru", "Ru", "Ru", "Ru", "Ru", "Ru", "Ru", "Ru", "Ru", "Ru", "Ru", "Ru", "Ru", "Ru", "S", "Ru", "Ru", "Ru", "Ru", "Ru", "Ru", "Ru", "Ru", "Ru", "Ru", "Ru", "Ru", "Ru", "Ru", "Ru", "Ru", "Ru", "Ru", "Ru", "Ru", "Ru", "Ru"], "cell": [[8.5232, 0.0, 0.0], [0.0, 7.153318, 0.0], [1.70464, 0.0, 19.963102]], "positions": [[2.798191, 2.495887, 15.387241], [4.842041, 0.814602, 15.723058], [2.850611, 4.859799, 16.427532], [4.939095, 3.363603, 16.61794], [2.758675, 0.320574, 17.12496], [4.934541, 5.982879, 17.458389], [2.787275, 2.858857, 18.075225], [4.920418, 1.354736, 18.327456], [2.815651, 5.458183, 18.953139], [4.937633, 3.905153, 19.222396], [2.807916, 0.844966, 19.82208], [3.242497, 6.46826, 0.155546], [1.11278, 3.397348, 0.767733], [3.225572, 1.852145, 1.040867], [1.119063, 5.97639, 1.630879], [3.21182, 4.455483, 1.904963], [1.116674, 1.320314, 2.503059], [3.304568, 6.969428, 2.895079], [1.07752, 3.991302, 3.389948], [3.201707, 2.427999, 3.584406], [1.205566, 6.48649, 4.217777], [3.184243, 4.755537, 4.595257], [1.832617, 6.016698, 14.599973], [4.097021, 4.336345, 14.232126], [1.863084, 1.193124, 13.557996], [3.985352, 6.859343, 13.357568], [1.915667, 3.799759, 12.858299], [4.008499, 2.309652, 12.530875], [1.884474, 6.321803, 11.903756], [4.012997, 4.821932, 11.643295], [1.85703, 1.757904, 11.028825], [4.005774, 0.214898, 10.759773], [1.874688, 4.288819, 10.145445], [3.99209, 2.759876, 9.858714], [1.868105, 6.835146, 9.254313], [4.001818, 5.294739, 8.994041], [1.857721, 2.219109, 8.360707], [3.978661, 0.729621, 8.102745], [1.859369, 4.749184, 7.479929], [3.954125, 3.253863, 7.180277], [1.866182, 0.178937, 6.644154], [4.063828, 5.862582, 6.470114], [1.826673, 2.766367, 5.727895], [3.998939, 1.049863, 5.425984], [7.062611, 2.496763, 15.385813], [9.104699, 0.819763, 15.721683], [7.108386, 4.858441, 16.426603], [9.202859, 3.367138, 16.61707], [7.021093, 0.319388, 17.127117], [9.194025, 5.983283, 17.44449], [7.050378, 2.856919, 18.070321], [9.181028, 1.360673, 18.33275], [7.071395, 5.45353, 18.952943], [9.204821, 3.91093, 19.236299], [7.057599, 0.844433, 19.826379], [7.494714, 6.476977, 0.144725], [5.364632, 3.396838, 0.759758], [7.48412, 1.855442, 1.051067], [5.368168, 5.950596, 1.639205], [7.502725, 4.466226, 1.83266], [5.371859, 1.335844, 2.539215], [7.533587, 7.026001, 2.810272], [5.313494, 3.920082, 3.33869], [7.526105, 2.47012, 3.593219], [5.491179, 6.449831, 4.276966], [7.072104, 4.472684, 4.774308], [6.100644, 6.018401, 14.598376], [8.361853, 4.336423, 14.228473], [6.122196, 1.194156, 13.560605], [8.249332, 6.861138, 13.349974], [6.180931, 3.799474, 12.868828], [8.272194, 2.30606, 12.531818], [6.149284, 6.322092, 11.908952], [8.274409, 4.820413, 11.630288], [6.121073, 1.759253, 11.036782], [8.266054, 0.210803, 10.75161], [6.141939, 4.290389, 10.160677], [8.25939, 2.746044, 9.846337], [6.132251, 6.83558, 9.255815], [8.278577, 5.295381, 8.948313], [6.121338, 2.219187, 8.372486], [8.252824, 0.689991, 8.078591], [6.119675, 4.71749, 7.567143], [8.263445, 3.229095, 7.232767], [6.149033, 0.210874, 6.67355], [8.221037, 5.771864, 6.296008], [6.055199, 2.740708, 5.779633], [8.275881, 1.057122, 5.415341]]}}, {"cell": "clean (11-22) twin boundary", "k_mesh": [5, 5, 2], "energy_eV": -471251.61963105586, "stress_GPa": [[1.8758, 0.0, -0.0], [0.0, 1.0378, 0.0626], [-0.0, 0.0626, -0.0302]], "total_site_moment_bohr_magnetons": 0.0, "start_made_by": "relaxation in the learned potential PET-OMat", "start_angstrom": {"symbols": ["Ru", "Ru", "Ru", "Ru", "Ru", "Ru", "Ru", "Ru", "Ru", "Ru", "Ru", "Ru", "Ru", "Ru", "Ru", "Ru", "Ru", "Ru", "Ru", "Ru", "Ru", "Ru", "Ru", "Ru", "Ru", "Ru", "Ru", "Ru", "Ru", "Ru", "Ru", "Ru", "Ru", "Ru", "Ru", "Ru", "Ru", "Ru", "Ru", "Ru", "Ru", "Ru", "Ru", "Ru", "Ru", "Ru", "Ru", "Ru", "Ru", "Ru", "Ru", "Ru", "Ru", "Ru", "Ru", "Ru", "Ru", "Ru", "Ru", "Ru", "Ru", "Ru", "Ru", "Ru", "Ru", "Ru", "Ru", "Ru", "Ru", "Ru", "Ru", "Ru", "Ru", "Ru", "Ru", "Ru", "Ru", "Ru", "Ru", "Ru"], "cell": [[4.682946, 5.046903, -0.0], [-4.682946, 5.046903, -0.0], [0.0, -1.429956, 23.09771]], "positions": [[1.936356, 5.600171, 18.012226], [-1.932537, 3.076719, 18.012226], [-0.398132, -0.16113, 19.093845], [0.40195, 2.362321, 19.093845], [1.94678, 4.169196, 20.263036], [-1.942961, 1.645745, 20.263036], [-0.384989, 3.447389, 21.38852], [0.388808, 0.923937, 21.38852], [-2.73082, 2.715819, 22.542495], [2.734638, 5.239271, 22.542495], [-0.389347, 8.474634, 0.574299], [0.393165, 5.951182, 0.574299], [1.956483, 2.696162, 1.728274], [-1.952665, 5.219613, 1.728274], [-0.394693, 7.021257, 2.853759], [-4.284434, 4.497806, 2.853759], [-2.739604, 6.30468, 4.02295], [2.743423, 3.781229, 4.02295], [-0.405117, 5.590282, 5.104569], [0.408935, 8.113734, 5.104569], [-0.401537, 6.307587, 16.762403], [0.405355, 3.784136, 16.762403], [1.936608, 5.595296, 15.511534], [2.750156, 3.071845, 15.511534], [-0.398147, 4.881123, 14.43096], [0.401965, 2.357672, 14.43096], [1.9464, 4.161735, 13.259635], [-1.942581, 1.638284, 13.259635], [-0.386938, 3.440941, 12.138965], [0.390757, 5.964393, 12.138965], [1.954535, 2.702609, 10.977829], [2.73223, 5.22606, 10.977829], [-0.395073, 1.981815, 9.85716], [0.398891, 4.505266, 9.85716], [1.943326, 6.30933, 8.685835], [2.743438, 3.785878, 8.685835], [-0.404865, 5.595157, 7.605261], [0.408683, 3.071705, 7.605261], [1.939936, 4.882866, 6.354392], [-1.936118, 7.406317, 6.354392], [-2.74659, 5.600171, 18.012226], [2.750408, 3.076719, 18.012226], [-0.398132, 4.885773, 19.093845], [0.40195, 7.409224, 19.093845], [-2.736166, 4.169196, 20.263036], [-1.942961, 6.692647, 20.263036], [4.297956, 3.447389, 21.38852], [0.388808, 5.97084, 21.38852], [1.952126, 2.715819, 22.542495], [-1.948308, 5.239271, 22.542495], [-0.389347, 3.427731, 0.574299], [0.393165, 0.904279, 0.574299], [1.956483, 7.743064, 1.728274], [2.730281, 5.219613, 1.728274], [-0.394693, 1.974354, 2.853759], [0.398511, 4.497806, 2.853759], [1.943341, 6.30468, 4.02295], [-1.939523, 3.781229, 4.02295], [-0.405117, 0.54338, 5.104569], [0.408935, 3.066831, 5.104569], [-0.401537, 1.260684, 16.762403], [-4.277591, 3.784136, 16.762403], [-2.746338, 5.595296, 15.511534], [-1.93279, 3.071845, 15.511534], [-0.398147, -0.16578, 14.43096], [0.401965, 7.404574, 14.43096], [-2.736546, 4.161735, 13.259635], [-1.942581, 6.685187, 13.259635], [-0.386938, 8.487844, 12.138965], [0.390757, 0.91749, 12.138965], [-2.728411, 2.702609, 10.977829], [-1.950716, 5.22606, 10.977829], [-0.395073, 7.028718, 9.85716], [-4.284054, 4.505266, 9.85716], [-2.73962, 6.30933, 8.685835], [-1.939508, 3.785878, 8.685835], [-0.404865, 0.548254, 7.605261], [0.408683, 8.118608, 7.605261], [-2.743009, 4.882866, 6.354392], [-1.936118, 2.359414, 6.354392]]}, "relaxed_by_dft_angstrom": {"symbols": ["Ru", "Ru", "Ru", "Ru", "Ru", "Ru", "Ru", "Ru", "Ru", "Ru", "Ru", "Ru", "Ru", "Ru", "Ru", "Ru", "Ru", "Ru", "Ru", "Ru", "Ru", "Ru", "Ru", "Ru", "Ru", "Ru", "Ru", "Ru", "Ru", "Ru", "Ru", "Ru", "Ru", "Ru", "Ru", "Ru", "Ru", "Ru", "Ru", "Ru", "Ru", "Ru", "Ru", "Ru", "Ru", "Ru", "Ru", "Ru", "Ru", "Ru", "Ru", "Ru", "Ru", "Ru", "Ru", "Ru", "Ru", "Ru", "Ru", "Ru", "Ru", "Ru", "Ru", "Ru", "Ru", "Ru", "Ru", "Ru", "Ru", "Ru", "Ru", "Ru", "Ru", "Ru", "Ru", "Ru", "Ru", "Ru", "Ru", "Ru"], "cell": [[4.682946, 5.046903, 0.0], [-4.682946, 5.046903, 0.0], [0.0, -1.429956, 23.09771]], "positions": [[1.939258, 5.599033, 18.01309], [-1.93544, 3.075581, 18.01309], [-0.406529, -0.155664, 19.085657], [0.410347, 2.367787, 19.085657], [1.948109, 4.169616, 20.267463], [-1.94429, 1.646165, 20.267463], [-0.388038, 3.449269, 21.385978], [0.391856, 0.925818, 21.385978], [-2.73107, 2.711311, 22.546359], [2.734889, 5.234763, 22.546359], [-0.389597, 8.479142, 0.570435], [0.393416, 5.95569, 0.570435], [1.953435, 2.694281, 1.730817], [-1.949617, 5.217732, 1.730817], [-0.393364, 7.020837, 2.849332], [-4.285763, 4.497385, 2.849332], [-2.748002, 6.299214, 4.031138], [2.75182, 3.775763, 4.031138], [-0.402215, 5.59142, 5.103704], [0.406033, 8.114872, 5.103704], [-0.407131, 6.328487, 16.761617], [0.41095, 3.805036, 16.761617], [1.941139, 5.592477, 15.512982], [2.745625, 3.069026, 15.512982], [-0.407214, 4.881771, 14.439165], [0.411032, 2.35832, 14.439165], [1.949992, 4.158378, 13.253565], [-1.946174, 1.634926, 13.253565], [-0.389799, 3.446224, 12.144681], [0.393618, 5.969675, 12.144681], [1.951674, 2.697327, 10.972114], [2.735091, 5.220778, 10.972114], [-0.391481, 1.985172, 9.86323], [0.395299, 4.508624, 9.86323], [1.934259, 6.308682, 8.67763], [2.752505, 3.78523, 8.67763], [-0.400334, 5.597976, 7.603812], [0.404152, 3.074524, 7.603812], [1.934342, 4.861966, 6.355178], [-1.930523, 7.385417, 6.355178], [-2.743688, 5.599033, 18.01309], [2.747506, 3.075581, 18.01309], [-0.406529, 4.891239, 19.085657], [0.410347, 7.41469, 19.085657], [-2.734837, 4.169616, 20.267463], [-1.94429, 6.693068, 20.267463], [4.294908, 3.449269, 21.385978], [0.391856, 5.972721, 21.385978], [1.951876, 2.711311, 22.546359], [-1.948057, 5.234763, 22.546359], [-0.389597, 3.432239, 0.570435], [0.393416, 0.908787, 0.570435], [1.953435, 7.741184, 1.730817], [2.733329, 5.217732, 1.730817], [-0.393364, 1.973934, 2.849332], [0.397183, 4.497385, 2.849332], [1.934944, 6.299214, 4.031138], [-1.931126, 3.775763, 4.031138], [-0.402215, 0.544517, 5.103704], [0.406033, 3.067969, 5.103704], [-0.407131, 1.281584, 16.761617], [-4.271996, 3.805036, 16.761617], [-2.741807, 5.592477, 15.512982], [-1.937321, 3.069026, 15.512982], [-0.407214, -0.165132, 14.439165], [0.411032, 7.405223, 14.439165], [-2.732954, 4.158378, 13.253565], [-1.946174, 6.681829, 13.253565], [-0.389799, 8.493127, 12.144681], [0.393618, 0.922772, 12.144681], [-2.731272, 2.697327, 10.972114], [-1.947855, 5.220778, 10.972114], [-0.391481, 7.032075, 9.86323], [-4.287647, 4.508624, 9.86323], [-2.748687, 6.308682, 8.67763], [-1.930441, 3.78523, 8.67763], [-0.400334, 0.551073, 7.603812], [0.404152, 8.121427, 7.603812], [-2.748604, 4.861966, 6.355178], [-1.930523, 2.338514, 6.355178]]}}, {"cell": "(11-22) twin boundary with one S", "site": "in place of one Ru, 0.4 Å from site 1, with like sites only 2.50 Å apart, 5 neighbours at 2.34–2.55 Å and the next at 2.80", "energy_from_the_grain_eV": -0.878, "k_mesh": [5, 5, 2], "energy_eV": -466265.75560604327, "stress_GPa": [[1.4722, 0.204, -0.1952], [0.204, 0.5499, -0.0251], [-0.1952, -0.0251, 0.2509]], "total_site_moment_bohr_magnetons": 0.0, "start_made_by": "relaxation in the learned potential PET-OMat", "start_angstrom": {"symbols": ["Ru", "Ru", "Ru", "Ru", "Ru", "Ru", "Ru", "Ru", "Ru", "Ru", "Ru", "Ru", "Ru", "Ru", "Ru", "Ru", "Ru", "Ru", "Ru", "Ru", "Ru", "Ru", "Ru", "Ru", "Ru", "Ru", "Ru", "Ru", "Ru", "Ru", "Ru", "Ru", "Ru", "Ru", "Ru", "Ru", "Ru", "Ru", "Ru", "Ru", "Ru", "Ru", "Ru", "Ru", "Ru", "Ru", "Ru", "Ru", "Ru", "Ru", "Ru", "Ru", "Ru", "Ru", "Ru", "Ru", "Ru", "Ru", "Ru", "Ru", "Ru", "Ru", "Ru", "Ru", "Ru", "Ru", "Ru", "Ru", "Ru", "Ru", "Ru", "Ru", "Ru", "Ru", "Ru", "Ru", "S", "Ru", "Ru", "Ru"], "cell": [[4.682946, 5.046903, 0.0], [-4.682946, 5.046903, 0.0], [0.0, -1.429956, 23.09771]], "positions": [[1.944392, 5.595689, 18.018769], [-1.929365, 3.072386, 18.017879], [-0.401601, -0.158871, 19.092689], [0.415367, 2.36377, 19.091351], [1.951868, 4.165068, 20.274034], [-1.940624, 1.641893, 20.273879], [-0.385055, 3.444175, 21.392716], [0.394538, 0.920198, 21.394959], [-2.728085, 2.706072, 22.554193], [2.736056, 5.228419, 22.55351], [-0.386888, 8.473219, 0.582919], [0.394216, 5.947718, 0.579013], [1.957511, 2.687211, 1.736471], [-1.949033, 5.213369, 1.735827], [-0.390873, 7.011171, 2.861808], [-4.290949, 4.491986, 2.880789], [-2.742145, 6.291918, 4.039796], [2.758627, 3.773828, 4.041323], [-0.405396, 5.580761, 5.101295], [0.411338, 8.106153, 5.118658], [-0.400089, 6.327564, 16.765993], [0.41811, 3.802628, 16.765033], [1.94962, 5.592008, 15.516931], [2.754259, 3.070358, 15.516637], [-0.398763, 4.883171, 14.441906], [0.419035, 2.359639, 14.441695], [1.959909, 4.160791, 13.254608], [-1.93829, 1.633262, 13.256703], [-0.374524, 3.44115, 12.136431], [0.40168, 5.970206, 12.146593], [1.967058, 2.698695, 10.967138], [2.748558, 5.223986, 10.963885], [-0.387991, 2.01113, 9.908131], [0.417558, 4.518226, 9.86672], [1.938321, 6.323457, 8.670754], [2.77935, 3.782647, 8.656004], [-0.383482, 5.59804, 7.610157], [0.409126, 3.071689, 7.61974], [1.882532, 4.824906, 6.304907], [-1.920037, 7.37887, 6.363548], [-2.738585, 5.595659, 18.018699], [2.753623, 3.072696, 18.017799], [-0.401493, 4.888116, 19.09263], [0.41513, 7.410738, 19.091321], [-2.730896, 4.16488, 20.274042], [-1.940585, 6.688733, 20.273764], [4.297707, 3.444017, 21.394444], [0.39483, 5.967838, 21.394227], [1.954462, 2.705064, 22.554161], [-1.945195, 5.229937, 22.553394], [-0.389214, 3.422091, 0.581419], [0.39504, 0.902102, 0.582406], [1.952531, 7.739685, 1.737737], [2.733472, 5.212115, 1.737779], [-0.393364, 1.950222, 2.872901], [0.397907, 4.481839, 2.852458], [1.93756, 6.286068, 4.0351], [-1.932045, 3.76233, 4.018932], [-0.393004, 0.527022, 5.205524], [0.400779, 3.055067, 5.103257], [-0.400206, 1.279761, 16.766289], [-4.264578, 3.803256, 16.765585], [-2.732085, 5.59388, 15.516819], [-1.927653, 3.069466, 15.516077], [-0.3974, -0.164091, 14.440534], [0.420025, 7.405097, 14.443741], [-2.720748, 4.159868, 13.259153], [-1.933954, 6.688329, 13.251828], [-0.377384, 8.499242, 12.144387], [0.409794, 0.92194, 12.155034], [-2.731792, 2.702143, 10.971338], [-1.933644, 5.216962, 10.983126], [-0.393454, 7.03578, 9.853218], [-4.2789, 4.497736, 9.849273], [-2.686647, 6.32205, 8.697238], [-1.92999, 3.812286, 8.676395], [-0.609075, 0.908261, 7.595826], [0.431296, 8.117548, 7.623228], [-2.700455, 4.860812, 6.325012], [-1.950753, 2.359051, 6.32208]]}, "relaxed_by_dft_angstrom": {"symbols": ["Ru", "Ru", "Ru", "Ru", "Ru", "Ru", "Ru", "Ru", "Ru", "Ru", "Ru", "Ru", "Ru", "Ru", "Ru", "Ru", "Ru", "Ru", "Ru", "Ru", "Ru", "Ru", "Ru", "Ru", "Ru", "Ru", "Ru", "Ru", "Ru", "Ru", "Ru", "Ru", "Ru", "Ru", "Ru", "Ru", "Ru", "Ru", "Ru", "Ru", "Ru", "Ru", "Ru", "Ru", "Ru", "Ru", "Ru", "Ru", "Ru", "Ru", "Ru", "Ru", "Ru", "Ru", "Ru", "Ru", "Ru", "Ru", "Ru", "Ru", "Ru", "Ru", "Ru", "Ru", "Ru", "Ru", "Ru", "Ru", "Ru", "Ru", "Ru", "Ru", "Ru", "Ru", "Ru", "Ru", "S", "Ru", "Ru", "Ru"], "cell": [[4.682946, 5.046903, 0.0], [-4.682946, 5.046903, 0.0], [0.0, -1.429956, 23.09771]], "positions": [[1.946154, 5.593337, 18.017143], [-1.929973, 3.070245, 18.019857], [-0.402684, -0.162027, 19.091879], [0.41482, 2.36173, 19.092123], [1.952736, 4.163129, 20.273547], [-1.943147, 1.639589, 20.274335], [-0.385051, 3.44254, 21.391006], [0.393372, 0.918088, 21.394832], [-2.730021, 2.704563, 22.555232], [2.735465, 5.225595, 22.552905], [-0.387752, 8.471871, 0.582017], [0.391885, 5.946572, 0.579229], [1.957052, 2.684732, 1.733548], [-1.950078, 5.21181, 1.731285], [-0.394179, 7.009406, 2.861423], [-4.291548, 4.498052, 2.889268], [-2.731063, 6.295385, 4.029518], [2.755311, 3.774657, 4.032173], [-0.41215, 5.57231, 5.102826], [0.405394, 8.10406, 5.114495], [-0.399516, 6.32681, 16.765364], [0.414449, 3.803299, 16.767152], [1.948193, 5.590853, 15.518917], [2.753601, 3.068482, 15.51501], [-0.398644, 4.877955, 14.445809], [0.418428, 2.357863, 14.441853], [1.956235, 4.153626, 13.257686], [-1.937838, 1.625721, 13.260661], [-0.372942, 3.444319, 12.1296], [0.401591, 5.970068, 12.146109], [1.968336, 2.692964, 10.971743], [2.747596, 5.229351, 10.969764], [-0.391313, 2.008488, 9.915207], [0.418302, 4.524162, 9.873], [1.951099, 6.312291, 8.66984], [2.783807, 3.759632, 8.661531], [-0.384324, 5.603658, 7.605702], [0.425703, 3.098741, 7.626191], [1.899797, 4.835928, 6.297197], [-1.921261, 7.391241, 6.361944], [-2.738279, 5.592752, 18.0173], [2.751775, 3.070229, 18.017069], [-0.402455, 4.885173, 19.094768], [0.414022, 7.408141, 19.091483], [-2.730988, 4.164358, 20.274877], [-1.94268, 6.686053, 20.273542], [4.29786, 3.442045, 21.394829], [0.394583, 5.96588, 21.395029], [1.95196, 2.703556, 22.553577], [-1.946047, 5.228208, 22.552449], [-0.389821, 3.418804, 0.580534], [0.393293, 0.89986, 0.584448], [1.9496, 7.738309, 1.734049], [2.731485, 5.211164, 1.739129], [-0.398818, 1.947692, 2.868696], [0.394606, 4.48016, 2.855391], [1.932415, 6.287617, 4.03299], [-1.938093, 3.761611, 4.014491], [-0.405507, 0.519196, 5.216018], [0.402971, 3.047589, 5.099254], [-0.399347, 1.278667, 16.766443], [-4.266334, 3.801048, 16.769298], [-2.73433, 5.592377, 15.516054], [-1.92905, 3.07037, 15.516688], [-0.398151, -0.158459, 14.437889], [0.41909, 7.405245, 14.446509], [-2.721228, 4.157842, 13.258214], [-1.934003, 6.691567, 13.251258], [-0.378897, 8.496177, 12.147314], [0.408647, 0.915872, 12.160839], [-2.730527, 2.70292, 10.976666], [-1.932024, 5.217577, 10.984212], [-0.392192, 7.035739, 9.843465], [-4.285288, 4.494784, 9.846466], [-2.680385, 6.323053, 8.69648], [-1.933461, 3.806838, 8.672508], [-0.558313, 0.972272, 7.595445], [0.438886, 8.109945, 7.629576], [-2.71157, 4.874393, 6.318832], [-1.96235, 2.376432, 6.32057]]}}, {"cell": "(11-22) twin boundary with one S", "site": "interstitial, 6 neighbours at 2.16–2.24 Å and the next at 2.64", "energy_from_the_grain_eV": -0.772, "k_mesh": [5, 5, 2], "energy_eV": -472156.2278040505, "stress_GPa": [[-2.1837, 0.0311, -0.0253], [0.0311, -2.5496, 0.0936], [-0.0253, 0.0936, -4.4378]], "total_site_moment_bohr_magnetons": 0.0, "start_made_by": "relaxation in the learned potential PET-OMat", "start_angstrom": {"symbols": ["Ru", "Ru", "Ru", "Ru", "Ru", "Ru", "Ru", "Ru", "Ru", "Ru", "Ru", "Ru", "Ru", "Ru", "Ru", "Ru", "Ru", "Ru", "Ru", "Ru", "Ru", "Ru", "Ru", "Ru", "Ru", "Ru", "Ru", "Ru", "Ru", "Ru", "Ru", "Ru", "Ru", "Ru", "Ru", "Ru", "Ru", "Ru", "Ru", "Ru", "Ru", "Ru", "Ru", "Ru", "Ru", "Ru", "Ru", "Ru", "Ru", "Ru", "Ru", "Ru", "Ru", "Ru", "Ru", "Ru", "Ru", "Ru", "Ru", "Ru", "Ru", "Ru", "Ru", "Ru", "Ru", "Ru", "Ru", "Ru", "Ru", "Ru", "Ru", "Ru", "Ru", "Ru", "Ru", "Ru", "Ru", "Ru", "Ru", "Ru", "S"], "cell": [[4.682946, 5.046903, 0.0], [-4.682946, 5.046903, 0.0], [0.0, -1.429956, 23.09771]], "positions": [[1.948589, 5.601865, 18.018671], [-1.925711, 3.078948, 18.018235], [-0.397396, -0.152363, 19.082222], [0.419948, 2.370524, 19.081563], [1.956755, 4.171947, 20.256953], [-1.934646, 1.649037, 20.256888], [-0.380215, 3.452325, 21.366715], [0.400824, 0.930188, 21.365591], [-2.722855, 2.712047, 22.521338], [2.746042, 5.236106, 22.519834], [-0.381694, 8.479609, 0.531639], [0.401272, 5.958416, 0.535047], [1.960995, 2.689276, 1.69455], [-1.943182, 5.213833, 1.693626], [-0.376344, 7.012404, 2.799997], [-4.282245, 4.500177, 2.779977], [-2.770164, 6.301632, 3.976798], [2.733135, 3.749784, 3.951009], [-0.436356, 5.59576, 5.06442], [0.502972, 8.093182, 4.973808], [-0.397109, 6.331606, 16.774621], [0.420905, 3.807699, 16.774134], [1.952426, 5.593914, 15.532613], [2.755937, 3.070653, 15.532351], [-0.397541, 4.884714, 14.468181], [0.421186, 2.361753, 14.470476], [1.959332, 4.160004, 13.288244], [-1.932979, 1.635987, 13.289372], [-0.377188, 3.454197, 12.187555], [0.403539, 5.972351, 12.190113], [1.961755, 2.692218, 11.01774], [2.745955, 5.216706, 11.017493], [-0.391728, 2.000162, 9.935141], [0.407921, 4.515418, 9.904026], [1.965709, 6.280158, 8.741178], [2.736153, 3.759676, 8.765066], [-0.431643, 5.604103, 7.651292], [0.359527, 3.105606, 7.660311], [1.786009, 4.946364, 6.357423], [-2.220083, 7.317849, 6.357505], [-2.734244, 5.601967, 18.018694], [2.757603, 3.078658, 18.017984], [-0.397268, 4.894622, 19.082519], [0.41993, 7.417345, 19.081252], [-2.726831, 4.172584, 20.257245], [-1.934093, 6.695777, 20.257163], [4.303778, 3.452622, 21.366884], [0.401297, 5.974888, 21.366867], [1.959369, 2.713163, 22.520914], [-1.940319, 5.236321, 22.522376], [-0.379248, 3.439958, 0.537132], [0.401126, 0.913079, 0.53383], [1.960741, 7.737959, 1.68929], [2.740721, 5.214155, 1.695289], [-0.396927, 1.987755, 2.787143], [0.407073, 4.504134, 2.818078], [1.962982, 6.271266, 3.976587], [-1.935936, 3.781378, 3.992588], [-0.343734, 0.623854, 5.015618], [0.358121, 3.097733, 5.057302], [-0.397195, 1.284896, 16.775188], [-4.262175, 3.807799, 16.774769], [-2.731291, 5.594486, 15.532395], [-1.927558, 3.070977, 15.532921], [-0.396522, -0.161783, 14.468105], [0.421632, 7.406407, 14.46911], [-2.722932, 4.158974, 13.2882], [-1.936545, 6.682818, 13.287091], [-0.379384, 8.493605, 12.193892], [0.403035, 0.926989, 12.191332], [-2.72121, 2.693799, 11.022645], [-1.938528, 5.216314, 11.019147], [-0.372716, 7.023946, 9.92348], [-4.281129, 4.512503, 9.944147], [-2.767119, 6.311254, 8.741235], [-1.929994, 3.791083, 8.725569], [-0.338737, 0.632001, 7.702193], [0.507189, 8.099932, 7.748211], [-2.6914, 4.81922, 6.359084], [-1.915482, 2.352805, 6.359384], [3.785139, 3.990357, 6.364865]]}, "relaxed_by_dft_angstrom": {"symbols": ["Ru", "Ru", "Ru", "Ru", "Ru", "Ru", "Ru", "Ru", "Ru", "Ru", "Ru", "Ru", "Ru", "Ru", "Ru", "Ru", "Ru", "Ru", "Ru", "Ru", "Ru", "Ru", "Ru", "Ru", "Ru", "Ru", "Ru", "Ru", "Ru", "Ru", "Ru", "Ru", "Ru", "Ru", "Ru", "Ru", "Ru", "Ru", "Ru", "Ru", "Ru", "Ru", "Ru", "Ru", "Ru", "Ru", "Ru", "Ru", "Ru", "Ru", "Ru", "Ru", "Ru", "Ru", "Ru", "Ru", "Ru", "Ru", "Ru", "Ru", "Ru", "Ru", "Ru", "Ru", "Ru", "Ru", "Ru", "Ru", "Ru", "Ru", "Ru", "Ru", "Ru", "Ru", "Ru", "Ru", "Ru", "Ru", "Ru", "Ru", "S"], "cell": [[4.682946, 5.046903, 0.0], [-4.682946, 5.046903, 0.0], [0.0, -1.429956, 23.09771]], "positions": [[1.950181, 5.600794, 18.016091], [-1.925798, 3.077753, 18.0177], [-0.396786, -0.155426, 19.081808], [0.420058, 2.368776, 19.082353], [1.958177, 4.168835, 20.254066], [-1.934453, 1.646505, 20.254891], [-0.3781, 3.448988, 21.365936], [0.402592, 0.927616, 21.362741], [-2.723253, 2.710562, 22.515516], [2.749107, 5.234921, 22.515175], [-0.380867, 8.473519, 0.526911], [0.403437, 5.955275, 0.531326], [1.962595, 2.686037, 1.686299], [-1.944831, 5.214397, 1.685077], [-0.374612, 7.010381, 2.799406], [-4.283474, 4.494409, 2.777964], [-2.768066, 6.308832, 3.966423], [2.729844, 3.744401, 3.942981], [-0.44308, 5.599005, 5.071115], [0.513387, 8.08855, 4.975389], [-0.395849, 6.328664, 16.77645], [0.420518, 3.805801, 16.773479], [1.952821, 5.594704, 15.534414], [2.758228, 3.071895, 15.534219], [-0.395017, 4.883215, 14.469048], [0.422889, 2.362263, 14.471435], [1.95967, 4.16254, 13.291371], [-1.930647, 1.637048, 13.293934], [-0.377459, 3.455284, 12.185649], [0.405462, 5.969164, 12.193328], [1.962396, 2.690141, 11.027662], [2.747436, 5.217933, 11.022614], [-0.391679, 1.99555, 9.935986], [0.410283, 4.517787, 9.897451], [1.972595, 6.27982, 8.755981], [2.732814, 3.753221, 8.774206], [-0.438589, 5.608246, 7.646735], [0.355035, 3.10704, 7.664683], [1.776958, 4.973062, 6.357719], [-2.256046, 7.337478, 6.356741], [-2.733222, 5.599142, 18.016027], [2.757243, 3.077132, 18.017367], [-0.396222, 4.891394, 19.081347], [0.420922, 7.414013, 19.080625], [-2.725317, 4.171098, 20.256869], [-1.933032, 6.692447, 20.255043], [4.305743, 3.453094, 21.366613], [0.400931, 5.972449, 21.36512], [1.959673, 2.713908, 22.517965], [-1.937756, 5.237032, 22.518266], [-0.378995, 3.440762, 0.538717], [0.405437, 0.911168, 0.533263], [1.962874, 7.736763, 1.682844], [2.741566, 5.213132, 1.690994], [-0.39727, 1.982922, 2.785935], [0.409007, 4.506357, 2.824989], [1.97054, 6.271696, 3.962175], [-1.93853, 3.791578, 3.984066], [-0.339068, 0.625575, 5.015185], [0.353857, 3.099343, 5.051929], [-0.394748, 1.282815, 16.774198], [-4.262473, 3.805609, 16.77658], [-2.732154, 5.597307, 15.533755], [-1.926233, 3.072267, 15.53449], [-0.396202, -0.158617, 14.467784], [0.420892, 7.407284, 14.469738], [-2.722896, 4.158786, 13.294162], [-1.933281, 6.685271, 13.291818], [-0.377779, 8.487544, 12.197742], [0.406988, 0.925344, 12.192085], [-2.719878, 2.693965, 11.031064], [-1.940132, 5.219106, 11.028747], [-0.371415, 7.0226, 9.92499], [-4.28303, 4.507505, 9.945667], [-2.767375, 6.317712, 8.751369], [-1.932679, 3.802023, 8.734174], [-0.335673, 0.632017, 7.703825], [0.517626, 8.096847, 7.748982], [-2.697084, 4.831885, 6.359518], [-1.929811, 2.352032, 6.359897], [3.780104, 3.978138, 6.363236]]}}, {"cell": "(11-22) twin boundary with one S", "site": "in place of one Ru, 0.6 Å from site 3, with like sites only 2.65 Å apart, 3 neighbours at 2.36–2.38 Å and the next at 2.61", "energy_from_the_grain_eV": -0.571, "k_mesh": [5, 5, 2], "energy_eV": -466265.4477338946, "stress_GPa": [[1.1854, 0.1996, 0.0622], [0.1996, 0.67, -0.0076], [0.0622, -0.0076, -0.4389]], "total_site_moment_bohr_magnetons": 0.0, "start_made_by": "relaxation in the learned potential PET-OMat", "start_angstrom": {"symbols": ["Ru", "Ru", "Ru", "Ru", "Ru", "Ru", "Ru", "Ru", "Ru", "Ru", "Ru", "Ru", "Ru", "Ru", "Ru", "Ru", "Ru", "Ru", "Ru", "Ru", "Ru", "Ru", "Ru", "Ru", "Ru", "Ru", "Ru", "Ru", "Ru", "Ru", "Ru", "Ru", "Ru", "Ru", "Ru", "Ru", "Ru", "Ru", "Ru", "Ru", "Ru", "Ru", "Ru", "Ru", "Ru", "Ru", "Ru", "Ru", "Ru", "Ru", "Ru", "Ru", "Ru", "Ru", "Ru", "Ru", "Ru", "Ru", "Ru", "Ru", "Ru", "S", "Ru", "Ru", "Ru", "Ru", "Ru", "Ru", "Ru", "Ru", "Ru", "Ru", "Ru", "Ru", "Ru", "Ru", "Ru", "Ru", "Ru", "Ru"], "cell": [[4.682946, 5.046903, 0.0], [-4.682946, 5.046903, 0.0], [0.0, -1.429956, 23.09771]], "positions": [[1.950689, 5.58204, 18.029441], [-1.928071, 3.084136, 18.047043], [-0.413749, -0.120068, 19.104263], [0.415908, 2.384461, 19.088632], [1.940758, 4.185127, 20.288995], [-1.94238, 1.659313, 20.277134], [-0.389604, 3.466712, 21.399853], [0.387724, 0.941244, 21.399028], [-2.731718, 2.72637, 22.55751], [2.730765, 5.247763, 22.56129], [-0.390864, 8.491867, 0.578396], [0.392614, 5.969531, 0.579184], [1.951973, 2.705921, 1.739839], [-1.951331, 5.230411, 1.73947], [-0.394473, 7.03238, 2.856081], [-4.28695, 4.508534, 2.85629], [-2.748675, 6.309365, 4.037658], [2.751429, 3.786044, 4.037991], [-0.401137, 5.601394, 5.10931], [0.405131, 8.124633, 5.109531], [-0.39035, 6.345364, 16.771129], [0.384001, 3.807028, 16.765807], [1.962753, 5.560899, 15.514225], [2.686134, 3.053859, 15.518222], [-0.397737, 4.890915, 14.436885], [0.431495, 2.356826, 14.446113], [1.950738, 4.160904, 13.243137], [-1.938776, 1.631459, 13.253629], [-0.385529, 3.451296, 12.143023], [0.395958, 5.977145, 12.151089], [1.954162, 2.695756, 10.97723], [2.737747, 5.222701, 10.968147], [-0.388392, 1.989104, 9.864703], [0.399002, 4.512064, 9.866038], [1.936309, 6.312764, 8.680182], [2.753994, 3.788607, 8.680312], [-0.398379, 5.60265, 7.608548], [0.406428, 3.078787, 7.60738], [1.935521, 4.868722, 6.359679], [-1.929737, 7.391288, 6.360239], [-2.762055, 5.626199, 18.022825], [2.693437, 3.075369, 18.02373], [-0.409324, 4.910739, 19.09406], [0.404805, 7.418345, 19.127381], [-2.737462, 4.183381, 20.274709], [-1.950092, 6.707639, 20.274639], [4.286698, 3.466837, 21.402024], [0.385253, 5.996245, 21.384004], [1.948539, 2.720271, 22.554137], [-1.95107, 5.247485, 22.555293], [-0.39186, 3.445978, 0.580375], [0.391157, 0.922239, 0.578197], [1.951602, 7.753221, 1.739701], [2.730789, 5.229177, 1.739269], [-0.394509, 1.984987, 2.856783], [0.395873, 4.508237, 2.856549], [1.934297, 6.309276, 4.037983], [-1.931709, 3.786309, 4.038202], [-0.401333, 0.554251, 5.10892], [0.405045, 3.077744, 5.109541], [-0.411757, 1.290946, 16.77191], [-3.914993, 3.334575, 16.689643], [-2.752668, 5.601286, 15.52465], [-1.904357, 3.066622, 15.477655], [-0.411559, -0.144267, 14.438958], [0.412872, 7.398972, 14.412557], [-2.728539, 4.160985, 13.255588], [-1.940985, 6.682427, 13.259695], [-0.389533, 8.498181, 12.141998], [0.395391, 0.925655, 12.145305], [-2.725957, 2.702246, 10.971906], [-1.94496, 5.222785, 10.974484], [-0.388526, 7.036095, 9.865424], [-4.285149, 4.511512, 9.86671], [-2.746546, 6.312423, 8.68048], [-1.927918, 3.789781, 8.680113], [-0.398434, 0.555448, 7.607935], [0.406397, 8.125988, 7.607384], [-2.747469, 4.868799, 6.360197], [-1.929829, 2.344452, 6.359997]]}, "relaxed_by_dft_angstrom": {"symbols": ["Ru", "Ru", "Ru", "Ru", "Ru", "Ru", "Ru", "Ru", "Ru", "Ru", "Ru", "Ru", "Ru", "Ru", "Ru", "Ru", "Ru", "Ru", "Ru", "Ru", "Ru", "Ru", "Ru", "Ru", "Ru", "Ru", "Ru", "Ru", "Ru", "Ru", "Ru", "Ru", "Ru", "Ru", "Ru", "Ru", "Ru", "Ru", "Ru", "Ru", "Ru", "Ru", "Ru", "Ru", "Ru", "Ru", "Ru", "Ru", "Ru", "Ru", "Ru", "Ru", "Ru", "Ru", "Ru", "Ru", "Ru", "Ru", "Ru", "Ru", "Ru", "S", "Ru", "Ru", "Ru", "Ru", "Ru", "Ru", "Ru", "Ru", "Ru", "Ru", "Ru", "Ru", "Ru", "Ru", "Ru", "Ru", "Ru", "Ru"], "cell": [[4.682946, 5.046903, 0.0], [-4.682946, 5.046903, 0.0], [0.0, -1.429956, 23.09771]], "positions": [[1.949103, 5.585154, 18.021413], [-1.909917, 3.078353, 18.055697], [-0.414678, -0.124579, 19.092399], [0.420201, 2.364368, 19.084537], [1.945924, 4.179848, 20.280283], [-1.944156, 1.650923, 20.278466], [-0.391396, 3.463033, 21.395767], [0.386814, 0.936843, 21.39837], [-2.731336, 2.728371, 22.558376], [2.730631, 5.245307, 22.557801], [-0.391305, 8.489321, 0.578251], [0.390253, 5.96749, 0.580969], [1.951474, 2.703789, 1.736945], [-1.951625, 5.229237, 1.739417], [-0.393909, 7.030896, 2.856478], [-4.288507, 4.506747, 2.855236], [-2.750049, 6.303715, 4.034847], [2.748731, 3.782269, 4.036579], [-0.403158, 5.598208, 5.112109], [0.403767, 8.121796, 5.109316], [-0.362366, 6.394328, 16.769262], [0.36272, 3.829018, 16.768144], [1.955217, 5.571225, 15.517737], [2.681405, 3.062693, 15.525153], [-0.399378, 4.887056, 14.433063], [0.429683, 2.346608, 14.450891], [1.952158, 4.159725, 13.250938], [-1.939172, 1.628454, 13.252508], [-0.388896, 3.45227, 12.146076], [0.396639, 5.974525, 12.157871], [1.949438, 2.693983, 10.978822], [2.734312, 5.225332, 10.970488], [-0.392562, 1.988873, 9.861973], [0.395624, 4.515139, 9.865139], [1.934051, 6.308479, 8.681866], [2.753327, 3.790417, 8.68113], [-0.40119, 5.601762, 7.607587], [0.403383, 3.077985, 7.607853], [1.934884, 4.866484, 6.36005], [-1.932404, 7.390834, 6.360293], [-2.751276, 5.614865, 18.020577], [2.683543, 3.077703, 18.013395], [-0.404655, 4.902564, 19.09923], [0.399757, 7.412336, 19.138946], [-2.739962, 4.175329, 20.274081], [-1.949187, 6.701865, 20.271896], [4.289005, 3.464538, 21.407018], [0.387964, 5.987112, 21.378691], [1.945721, 2.71535, 22.550772], [-1.951999, 5.249965, 22.551809], [-0.394135, 3.44262, 0.582761], [0.391406, 0.913723, 0.576773], [1.950887, 7.747233, 1.736738], [2.730893, 5.227673, 1.738835], [-0.394732, 1.982951, 2.855142], [0.393932, 4.504373, 2.856518], [1.932835, 6.307987, 4.036948], [-1.932432, 3.785032, 4.038837], [-0.404027, 0.552358, 5.108593], [0.405048, 3.074408, 5.108497], [-0.408128, 1.310574, 16.770866], [-3.859721, 3.411399, 16.737158], [-2.743912, 5.598008, 15.519125], [-1.898518, 3.06287, 15.470881], [-0.410394, -0.144069, 14.453642], [0.408246, 7.394696, 14.394512], [-2.732534, 4.157178, 13.25322], [-1.944734, 6.682844, 13.258335], [-0.39181, 8.500512, 12.133011], [0.391966, 0.925997, 12.14432], [-2.727285, 2.709099, 10.969642], [-1.946608, 5.2305, 10.977043], [-0.389644, 7.037207, 9.866016], [-4.286793, 4.508627, 9.866482], [-2.748323, 6.312824, 8.6823], [-1.929962, 3.789005, 8.679471], [-0.400023, 0.553764, 7.605786], [0.404806, 8.124641, 7.608965], [-2.749124, 4.867578, 6.360068], [-1.932883, 2.344639, 6.356572]]}}, {"cell": "clean Σ7(0001) twist boundary", "k_mesh": [5, 5, 1], "energy_eV": -494812.4085025816, "stress_GPa": [[0.6578, 0.0154, 0.0758], [0.0154, 0.58, 0.4806], [0.0758, 0.4806, -0.583]], "total_site_moment_bohr_magnetons": 0.0, "start_made_by": "relaxation in the learned potential PET-OMat", "start_angstrom": {"symbols": ["Ru", "Ru", "Ru", "Ru", "Ru", "Ru", "Ru", "Ru", "Ru", "Ru", "Ru", "Ru", "Ru", "Ru", "Ru", "Ru", "Ru", "Ru", "Ru", "Ru", "Ru", "Ru", "Ru", "Ru", "Ru", "Ru", "Ru", "Ru", "Ru", "Ru", "Ru", "Ru", "Ru", "Ru", "Ru", "Ru", "Ru", "Ru", "Ru", "Ru", "Ru", "Ru", "Ru", "Ru", "Ru", "Ru", "Ru", "Ru", "Ru", "Ru", "Ru", "Ru", "Ru", "Ru", "Ru", "Ru", "Ru", "Ru", "Ru", "Ru", "Ru", "Ru", "Ru", "Ru", "Ru", "Ru", "Ru", "Ru", "Ru", "Ru", "Ru", "Ru", "Ru", "Ru", "Ru", "Ru", "Ru", "Ru", "Ru", "Ru", "Ru", "Ru", "Ru", "Ru"], "cell": [[6.75925, 2.341473, 0.0], [1.35185, 7.024419, 0.0], [0.225308, 2.809767, 25.827049]], "positions": [[0.902868, 3.211576, 22.634739], [6.273424, 4.771866, 20.570507], [2.272997, 5.568204, 22.641307], [0.995891, 4.755861, 20.528429], [3.634771, 7.895809, 22.659712], [2.262351, 7.191777, 20.583], [4.953037, 10.230827, 22.644286], [3.587868, 9.466134, 20.482817], [4.951775, 5.563034, 22.679891], [3.578474, 4.743721, 20.551294], [6.321469, 7.865378, 22.657082], [4.992962, 7.099325, 20.512741], [7.659033, 10.244788, 22.645814], [6.302421, 9.418321, 20.603267], [0.686711, 0.401295, 1.081702], [7.665914, 11.79725, 24.779835], [2.037118, 2.747386, 1.080806], [0.915997, 4.772589, 24.774962], [3.38613, 5.085299, 1.077103], [2.259016, 7.119687, 24.779676], [4.741876, 7.427949, 1.081066], [3.609691, 9.457248, 24.762253], [4.742724, 2.742212, 1.099537], [3.611227, 4.769961, 24.778631], [6.094287, 5.078427, 1.082655], [4.96678, 7.113478, 24.78574], [7.437415, 7.425723, 1.085965], [6.316775, 9.451075, 24.780367], [2.073836, 7.429092, 5.292091], [7.447708, 8.988986, 3.225661], [2.058842, 2.777042, 5.256673], [0.695641, 1.953935, 3.215358], [3.355308, 5.101786, 5.345286], [2.030174, 4.332796, 3.208727], [4.771797, 7.448068, 5.310386], [3.399852, 6.637977, 3.18046], [4.764372, 2.740607, 5.386003], [3.401707, 1.964692, 3.215275], [6.095573, 5.000514, 5.281654], [4.718445, 4.304192, 3.206577], [7.356886, 7.44464, 5.325313], [6.078654, 6.628881, 3.219114], [1.527866, 5.028132, 16.110754], [6.664718, 7.181141, 18.223745], [4.035603, 4.066397, 16.116173], [2.498455, 3.848061, 18.25843], [7.931295, 10.066205, 16.132493], [6.378504, 9.893301, 18.171444], [3.668701, 6.715937, 16.137154], [2.118374, 6.446765, 18.192878], [6.184978, 5.710265, 16.138042], [4.672639, 5.524188, 18.300774], [3.288831, 9.412189, 16.096887], [0.430285, 2.116533, 18.216664], [5.777623, 8.407314, 16.131516], [4.251338, 8.155354, 18.227038], [1.547048, 5.052375, 11.862162], [6.749485, 7.171768, 13.999498], [4.0543, 4.053639, 11.860983], [2.508498, 3.827598, 13.985798], [7.913766, 10.072383, 11.869683], [6.371462, 9.851587, 13.999765], [3.662779, 6.722991, 11.852136], [2.12053, 6.497933, 13.99763], [6.176185, 5.726581, 11.863688], [4.634583, 5.501326, 14.008517], [1.924368, 2.37216, 11.861516], [0.383234, 2.151433, 13.992624], [5.788143, 8.395804, 11.874574], [4.242523, 8.169536, 14.001038], [1.635983, 5.043784, 7.643166], [6.769664, 7.19568, 9.746989], [4.04586, 4.058929, 7.639888], [2.518893, 3.815795, 9.731402], [7.87046, 10.105978, 7.635613], [5.010824, 2.811502, 9.765272], [3.630803, 6.701983, 7.554616], [2.112703, 6.516207, 9.725546], [6.170389, 5.782035, 7.66414], [4.627182, 5.50647, 9.725727], [1.912656, 2.330351, 7.690208], [0.361871, 2.15711, 9.729363], [5.796156, 8.373907, 7.608014], [4.259148, 8.157594, 9.742872]]}, "relaxed_by_dft_angstrom": {"symbols": ["Ru", "Ru", "Ru", "Ru", "Ru", "Ru", "Ru", "Ru", "Ru", "Ru", "Ru", "Ru", "Ru", "Ru", "Ru", "Ru", "Ru", "Ru", "Ru", "Ru", "Ru", "Ru", "Ru", "Ru", "Ru", "Ru", "Ru", "Ru", "Ru", "Ru", "Ru", "Ru", "Ru", "Ru", "Ru", "Ru", "Ru", "Ru", "Ru", "Ru", "Ru", "Ru", "Ru", "Ru", "Ru", "Ru", "Ru", "Ru", "Ru", "Ru", "Ru", "Ru", "Ru", "Ru", "Ru", "Ru", "Ru", "Ru", "Ru", "Ru", "Ru", "Ru", "Ru", "Ru", "Ru", "Ru", "Ru", "Ru", "Ru", "Ru", "Ru", "Ru", "Ru", "Ru", "Ru", "Ru", "Ru", "Ru", "Ru", "Ru", "Ru", "Ru", "Ru", "Ru"], "cell": [[6.75925, 2.341473, 0.0], [1.35185, 7.024419, 0.0], [0.225308, 2.809767, 25.827049]], "positions": [[0.908792, 3.205476, 22.630252], [6.289533, 4.764894, 20.567296], [2.272858, 5.557547, 22.635755], [0.986373, 4.737231, 20.539075], [3.629604, 7.889319, 22.662644], [2.272736, 7.161603, 20.574546], [4.957556, 10.221301, 22.638516], [3.597254, 9.46409, 20.501941], [4.958827, 5.553173, 22.67764], [3.583399, 4.739599, 20.54551], [6.322589, 7.866634, 22.65319], [4.987436, 7.086538, 20.51908], [7.662405, 10.235023, 22.640287], [6.300674, 9.409823, 20.586335], [0.688528, 0.401273, 1.095444], [7.66629, 11.79822, 24.766783], [2.039298, 2.750667, 1.087625], [0.918363, 4.769259, 24.771678], [3.388663, 5.08893, 1.098839], [2.262864, 7.117142, 24.771539], [4.740085, 7.43395, 1.097937], [3.609862, 9.453592, 24.751876], [4.745325, 2.746498, 1.110454], [3.615456, 4.765013, 24.762643], [6.093595, 5.081548, 1.091955], [4.967098, 7.110065, 24.763826], [7.437149, 7.429977, 1.088748], [6.317033, 9.448626, 24.774463], [2.062757, 7.436791, 5.297872], [7.445714, 8.995305, 3.231039], [2.064392, 2.788939, 5.275507], [0.695929, 1.963811, 3.220875], [3.366294, 5.114991, 5.339251], [2.032436, 4.332841, 3.21257], [4.76922, 7.453279, 5.315918], [3.395908, 6.647746, 3.182224], [4.759841, 2.743291, 5.36512], [3.399234, 1.97564, 3.221279], [6.088373, 5.031912, 5.288662], [4.727035, 4.310366, 3.203161], [7.369325, 7.462649, 5.316503], [6.082201, 6.64078, 3.224191], [1.530126, 5.043136, 16.115482], [6.673588, 7.184978, 18.225622], [4.039669, 4.070057, 16.118487], [2.489797, 3.851593, 18.252466], [7.925754, 10.073951, 16.134712], [6.375124, 9.906801, 18.189666], [3.66809, 6.725406, 16.140739], [2.125283, 6.468551, 18.201953], [6.18271, 5.722132, 16.143165], [4.661313, 5.544233, 18.273199], [3.285354, 9.416169, 16.100107], [0.416734, 2.141605, 18.21412], [5.780229, 8.416187, 16.133762], [4.257736, 8.169572, 18.232619], [1.549224, 5.049625, 11.85374], [6.744457, 7.173854, 14.006943], [4.054473, 4.050647, 11.844917], [2.507241, 3.82872, 14.003605], [7.910844, 10.067573, 11.860994], [6.368734, 9.854477, 14.011397], [3.661501, 6.720672, 11.840802], [2.120823, 6.497823, 14.005657], [6.172593, 5.725614, 11.855891], [4.633011, 5.502563, 14.019895], [1.923936, 2.368489, 11.849815], [0.383732, 2.155296, 13.99988], [5.786143, 8.393932, 11.855855], [4.23963, 8.171379, 14.016644], [1.622238, 5.03875, 7.640122], [6.764555, 7.179211, 9.741753], [4.036976, 4.044691, 7.632622], [2.513121, 3.805672, 9.728886], [7.878681, 10.081303, 7.640669], [5.010843, 2.807336, 9.762901], [3.637635, 6.68282, 7.584277], [2.112224, 6.502581, 9.719521], [6.159208, 5.759993, 7.656279], [4.624528, 5.495915, 9.721134], [1.912095, 2.314523, 7.671173], [0.364678, 2.149043, 9.725783], [5.803502, 8.370088, 7.613211], [4.252063, 8.153317, 9.739669]]}}, {"cell": "Σ7(0001) twist boundary with one S", "site": "in place of one Ru, with the grains slid, 5 neighbours at 2.30–2.39 Å and the next at 2.78", "energy_from_the_grain_eV": -1.601, "k_mesh": [5, 5, 1], "energy_eV": -489827.26267786045, "stress_GPa": [[0.3143, -0.1032, -0.0185], [-0.1032, 0.1941, 0.1823], [-0.0185, 0.1823, 0.3574]], "total_site_moment_bohr_magnetons": 0.0, "start_made_by": "relaxation in the learned potential PET-OMat", "start_angstrom": {"symbols": ["Ru", "Ru", "Ru", "Ru", "Ru", "Ru", "Ru", "Ru", "Ru", "Ru", "Ru", "Ru", "Ru", "Ru", "Ru", "Ru", "Ru", "Ru", "Ru", "Ru", "Ru", "Ru", "Ru", "Ru", "Ru", "Ru", "Ru", "Ru", "Ru", "Ru", "Ru", "Ru", "Ru", "Ru", "Ru", "Ru", "Ru", "Ru", "Ru", "Ru", "Ru", "Ru", "Ru", "Ru", "Ru", "Ru", "Ru", "Ru", "Ru", "Ru", "Ru", "S", "Ru", "Ru", "Ru", "Ru", "Ru", "Ru", "Ru", "Ru", "Ru", "Ru", "Ru", "Ru", "Ru", "Ru", "Ru", "Ru", "Ru", "Ru", "Ru", "Ru", "Ru", "Ru", "Ru", "Ru", "Ru", "Ru", "Ru", "Ru", "Ru", "Ru", "Ru", "Ru"], "cell": [[6.75925, 2.341473, 0.0], [1.35185, 7.024419, 0.0], [0.225308, 2.809767, 25.827049]], "positions": [[1.31629, 3.428748, 22.651006], [6.692139, 5.074948, 20.579973], [2.661453, 5.749622, 22.61056], [1.224439, 4.955044, 20.506471], [3.974492, 8.100052, 22.700083], [2.625251, 7.319331, 20.538832], [5.349411, 10.461839, 22.610017], [4.020079, 9.636124, 20.586106], [5.316337, 5.754392, 22.646325], [3.924155, 4.907572, 20.150415], [6.699504, 8.111231, 22.65099], [5.317503, 7.318585, 20.617836], [8.063593, 10.466655, 22.653551], [6.762557, 9.64356, 20.578564], [1.069239, 0.624008, 1.083138], [8.044644, 12.026718, 24.763363], [2.423505, 2.9698, 1.097167], [1.301842, 4.995654, 24.752834], [3.776322, 5.304269, 1.114459], [2.640952, 7.323336, 24.77275], [5.121596, 7.648549, 1.09973], [4.003462, 9.674397, 24.768157], [5.11754, 2.966803, 1.102069], [3.993985, 4.982391, 24.757796], [6.478905, 5.308256, 1.093112], [5.348238, 7.32535, 24.760371], [7.823318, 7.654039, 1.08118], [6.697764, 9.677104, 24.770533], [2.394554, 7.658218, 5.367485], [7.825003, 9.240286, 3.202843], [2.461678, 3.017202, 5.346501], [1.08332, 2.178249, 3.19428], [3.806354, 5.279149, 5.355381], [2.426574, 4.535102, 3.230562], [5.102116, 7.591088, 5.286793], [3.743869, 6.870219, 3.198334], [5.04497, 2.976352, 5.326247], [3.758162, 2.182657, 3.236406], [6.521182, 5.333446, 5.295541], [5.140896, 4.527546, 3.2284], [7.83001, 7.70622, 5.259596], [6.481734, 6.872819, 3.22784], [1.178086, 4.850217, 16.12148], [6.440352, 6.974454, 18.281134], [3.655623, 3.816295, 16.136353], [2.103758, 3.630151, 18.258082], [7.509632, 9.844721, 16.165272], [5.942031, 9.623394, 18.254285], [3.272136, 6.512584, 16.153269], [1.697987, 6.340615, 18.301964], [5.817135, 5.496024, 16.164902], [4.431959, 5.794744, 18.053704], [2.903519, 9.188907, 16.141738], [0.113901, 1.868634, 18.260789], [5.42244, 8.171585, 16.13336], [3.878095, 8.049502, 18.33193], [1.160571, 4.812102, 11.874672], [6.372515, 6.936037, 14.018347], [3.671481, 3.813563, 11.878099], [2.123877, 3.594768, 14.026014], [7.534007, 9.830478, 11.872688], [5.984597, 9.616271, 14.024507], [3.283565, 6.493031, 11.865755], [1.738016, 6.276202, 14.018018], [5.786885, 5.488398, 11.877979], [4.251495, 5.268062, 14.041464], [1.540102, 2.134776, 11.859134], [0.001109, 1.920964, 14.021676], [5.406791, 8.162229, 11.865824], [3.858568, 7.943334, 14.037796], [1.146735, 4.761974, 7.693081], [6.361245, 6.921873, 9.739293], [3.667197, 3.790317, 7.595916], [2.13765, 3.56438, 9.764596], [7.613972, 9.797854, 7.638998], [4.643839, 2.609343, 9.769789], [3.278797, 6.515202, 7.658746], [1.746735, 6.245439, 9.733268], [5.730484, 5.495427, 7.666779], [4.227793, 5.244521, 9.770319], [1.50004, 2.091234, 7.578128], [-0.009004, 1.916128, 9.731137], [5.44077, 8.201782, 7.694442], [3.855723, 7.946852, 9.733751]]}, "relaxed_by_dft_angstrom": {"symbols": ["Ru", "Ru", "Ru", "Ru", "Ru", "Ru", "Ru", "Ru", "Ru", "Ru", "Ru", "Ru", "Ru", "Ru", "Ru", "Ru", "Ru", "Ru", "Ru", "Ru", "Ru", "Ru", "Ru", "Ru", "Ru", "Ru", "Ru", "Ru", "Ru", "Ru", "Ru", "Ru", "Ru", "Ru", "Ru", "Ru", "Ru", "Ru", "Ru", "Ru", "Ru", "Ru", "Ru", "Ru", "Ru", "Ru", "Ru", "Ru", "Ru", "Ru", "Ru", "S", "Ru", "Ru", "Ru", "Ru", "Ru", "Ru", "Ru", "Ru", "Ru", "Ru", "Ru", "Ru", "Ru", "Ru", "Ru", "Ru", "Ru", "Ru", "Ru", "Ru", "Ru", "Ru", "Ru", "Ru", "Ru", "Ru", "Ru", "Ru", "Ru", "Ru", "Ru", "Ru"], "cell": [[6.75925, 2.341473, 0.0], [1.35185, 7.024419, 0.0], [0.225308, 2.809767, 25.827049]], "positions": [[1.308722, 3.439887, 22.650333], [6.69708, 5.073825, 20.577561], [2.660117, 5.762575, 22.618015], [1.220764, 4.979105, 20.508869], [3.983132, 8.115508, 22.695482], [2.613772, 7.36015, 20.551921], [5.350016, 10.479174, 22.605224], [4.013794, 9.632828, 20.551368], [5.313619, 5.764866, 22.642364], [3.926711, 4.925472, 20.181254], [6.705426, 8.117714, 22.644164], [5.335293, 7.336082, 20.622478], [8.059615, 10.475834, 22.652088], [6.764356, 9.649073, 20.586972], [1.068211, 0.633779, 1.083746], [8.047303, 12.033429, 24.767296], [2.421163, 2.977983, 1.105409], [1.301088, 5.005755, 24.745355], [3.776438, 5.311001, 1.100274], [2.641798, 7.329183, 24.771514], [5.120578, 7.652523, 1.089444], [4.007879, 9.685387, 24.76243], [5.115491, 2.970786, 1.09928], [3.993087, 4.994123, 24.76587], [6.481934, 5.311249, 1.090121], [5.348856, 7.333619, 24.768113], [7.828677, 7.659661, 1.077445], [6.697268, 9.688318, 24.779909], [2.40596, 7.664762, 5.351198], [7.826908, 9.236051, 3.200867], [2.453972, 3.009371, 5.334009], [1.077614, 2.182938, 3.19253], [3.790393, 5.271538, 5.355946], [2.423437, 4.54624, 3.233762], [5.100889, 7.617491, 5.287863], [3.753448, 6.871767, 3.197141], [5.0546, 2.995124, 5.339909], [3.760277, 2.186422, 3.228655], [6.512946, 5.314058, 5.28946], [5.129914, 4.529204, 3.234695], [7.822642, 7.694152, 5.282846], [6.476662, 6.874338, 3.226095], [1.165706, 4.829366, 16.11728], [6.430714, 6.966606, 18.283258], [3.649904, 3.812089, 16.126728], [2.117074, 3.622683, 18.258302], [7.522342, 9.829302, 16.159149], [5.952576, 9.598991, 18.24372], [3.272052, 6.493105, 16.149967], [1.688123, 6.308105, 18.295917], [5.80666, 5.471882, 16.181898], [4.411864, 5.776417, 18.097919], [2.904732, 9.177785, 16.138645], [0.131121, 1.848417, 18.263417], [5.420066, 8.152371, 16.136594], [3.870219, 8.047851, 18.310629], [1.160951, 4.80743, 11.876213], [6.376712, 6.92201, 14.015369], [3.669796, 3.805518, 11.877625], [2.119141, 3.590835, 14.023469], [7.537343, 9.82375, 11.876728], [5.985289, 9.605115, 14.023429], [3.281884, 6.488835, 11.865398], [1.733349, 6.266373, 14.017483], [5.789281, 5.477819, 11.879687], [4.252701, 5.256635, 14.038564], [1.538983, 2.131693, 11.860714], [-0.001329, 1.905744, 14.021742], [5.408583, 8.158601, 11.883161], [3.860535, 7.938761, 14.028269], [1.16184, 4.762507, 7.679606], [6.369353, 6.929073, 9.742453], [3.677902, 3.798671, 7.60662], [2.139629, 3.571183, 9.764492], [7.603596, 9.822168, 7.632527], [4.640916, 2.596633, 9.765956], [3.265996, 6.522931, 7.626125], [1.745963, 6.248563, 9.730474], [5.754975, 5.492609, 7.67016], [4.235636, 5.248881, 9.781302], [1.511936, 2.093678, 7.618998], [-0.010564, 1.912509, 9.728886], [5.423449, 8.185974, 7.67965], [3.862295, 7.939485, 9.734278]]}}, {"cell": "Σ7(0001) twist boundary with one S", "site": "interstitial, 6 neighbours at 2.17 Å and the next at 3.33", "energy_from_the_grain_eV": -1.596, "k_mesh": [5, 5, 1], "energy_eV": -495717.81302338705, "stress_GPa": [[-3.3374, 0.0236, 0.1252], [0.0236, -3.4655, 0.241], [0.1252, 0.241, -5.5968]], "total_site_moment_bohr_magnetons": 0.0, "start_made_by": "relaxation in the learned potential PET-OMat", "start_angstrom": {"symbols": ["Ru", "Ru", "Ru", "Ru", "Ru", "Ru", "Ru", "Ru", "Ru", "Ru", "Ru", "Ru", "Ru", "Ru", "Ru", "Ru", "Ru", "Ru", "Ru", "Ru", "Ru", "Ru", "Ru", "Ru", "Ru", "Ru", "Ru", "Ru", "Ru", "Ru", "Ru", "Ru", "Ru", "Ru", "Ru", "Ru", "Ru", "Ru", "Ru", "Ru", "Ru", "Ru", "Ru", "Ru", "Ru", "Ru", "Ru", "Ru", "Ru", "Ru", "Ru", "Ru", "Ru", "Ru", "Ru", "Ru", "Ru", "Ru", "Ru", "Ru", "Ru", "Ru", "Ru", "Ru", "Ru", "Ru", "Ru", "Ru", "Ru", "Ru", "Ru", "Ru", "Ru", "Ru", "Ru", "Ru", "Ru", "Ru", "Ru", "Ru", "Ru", "Ru", "Ru", "Ru", "S"], "cell": [[6.75925, 2.341473, 0.0], [1.35185, 7.024419, 0.0], [0.225308, 2.809767, 25.827049]], "positions": [[1.04842, 3.141237, 22.719737], [6.429579, 4.849649, 20.713015], [2.389864, 5.440824, 22.718638], [1.093572, 4.644361, 20.564064], [3.761525, 7.825463, 22.749548], [2.546259, 6.939596, 20.709385], [5.068371, 10.14788, 22.718065], [3.729875, 9.449268, 20.568945], [5.059842, 5.481548, 22.746132], [3.676902, 4.638696, 20.548403], [6.438963, 7.775879, 22.743293], [5.079943, 7.020703, 20.53603], [7.792346, 10.145323, 22.732429], [6.303124, 9.263172, 20.699459], [0.802543, 0.318741, 1.145398], [7.784602, 11.717071, 24.827972], [2.162513, 2.670273, 1.136831], [1.037722, 4.686853, 24.842208], [3.507206, 5.006747, 1.151235], [2.386248, 7.032548, 24.833479], [4.86082, 7.349564, 1.139913], [3.72954, 9.375772, 24.82948], [4.863394, 2.668771, 1.15653], [3.735243, 4.682586, 24.826946], [6.212913, 4.999234, 1.143853], [5.085436, 7.028295, 24.820519], [7.557906, 7.346714, 1.13168], [6.438529, 9.367531, 24.834004], [2.139448, 7.357093, 5.329118], [7.554204, 8.915725, 3.258267], [2.211377, 2.699395, 5.29711], [0.81947, 1.881654, 3.25404], [3.476547, 5.053521, 5.325132], [2.149858, 4.244535, 3.254154], [4.878634, 7.343095, 5.35835], [3.512773, 6.581089, 3.216589], [4.87127, 2.698188, 5.387332], [3.523441, 1.879656, 3.244392], [6.226327, 4.935985, 5.33011], [4.852823, 4.23383, 3.249722], [7.506725, 7.36648, 5.296324], [6.194192, 6.555779, 3.242362], [1.409942, 5.119422, 16.045762], [6.566381, 7.259782, 18.234598], [3.911384, 4.170259, 16.04273], [2.376646, 3.916606, 18.252705], [7.789592, 10.164806, 16.050536], [6.081014, 9.946952, 18.087707], [3.56543, 6.8169, 16.06786], [2.088429, 6.469431, 18.080472], [6.048242, 5.8399, 16.07008], [4.536498, 5.672529, 18.207195], [3.19264, 9.497623, 16.043673], [0.330229, 2.404275, 18.069248], [5.658393, 8.477151, 16.065594], [4.171694, 8.208163, 18.237226], [1.430744, 5.13853, 11.819482], [6.626392, 7.262631, 13.950971], [3.934125, 4.13387, 11.812506], [2.386377, 3.915109, 13.961243], [7.79327, 10.15606, 11.832299], [6.245925, 9.940136, 13.962818], [3.544884, 6.80778, 11.80597], [2.001533, 6.587548, 13.957099], [6.054692, 5.815878, 11.818333], [4.514598, 5.592768, 13.95546], [1.802975, 2.459405, 11.81598], [0.265869, 2.245969, 13.954623], [5.666942, 8.482684, 11.813144], [4.123121, 8.257022, 13.959124], [1.500798, 5.14513, 7.656258], [6.647904, 7.261801, 9.705938], [3.927736, 4.088492, 7.640047], [2.393399, 3.892546, 9.711167], [7.782159, 10.164057, 7.60816], [4.908303, 2.897749, 9.744969], [3.558625, 6.772919, 7.587026], [1.999099, 6.60034, 9.715538], [6.013665, 5.877535, 7.613486], [4.507948, 5.573693, 9.700549], [1.774115, 2.414498, 7.662373], [0.236122, 2.237086, 9.715973], [5.667323, 8.453914, 7.636226], [4.120991, 8.244695, 9.710889], [7.789307, 10.154875, 19.398045]]}, "relaxed_by_dft_angstrom": {"symbols": ["Ru", "Ru", "Ru", "Ru", "Ru", "Ru", "Ru", "Ru", "Ru", "Ru", "Ru", "Ru", "Ru", "Ru", "Ru", "Ru", "Ru", "Ru", "Ru", "Ru", "Ru", "Ru", "Ru", "Ru", "Ru", "Ru", "Ru", "Ru", "Ru", "Ru", "Ru", "Ru", "Ru", "Ru", "Ru", "Ru", "Ru", "Ru", "Ru", "Ru", "Ru", "Ru", "Ru", "Ru", "Ru", "Ru", "Ru", "Ru", "Ru", "Ru", "Ru", "Ru", "Ru", "Ru", "Ru", "Ru", "Ru", "Ru", "Ru", "Ru", "Ru", "Ru", "Ru", "Ru", "Ru", "Ru", "Ru", "Ru", "Ru", "Ru", "Ru", "Ru", "Ru", "Ru", "Ru", "Ru", "Ru", "Ru", "Ru", "Ru", "Ru", "Ru", "Ru", "Ru", "S"], "cell": [[6.75925, 2.341473, 0.0], [1.35185, 7.024419, 0.0], [0.225308, 2.809767, 25.827049]], "positions": [[1.042257, 3.153253, 22.721002], [6.421355, 4.857884, 20.712697], [2.393556, 5.456942, 22.719271], [1.104525, 4.667489, 20.561484], [3.768605, 7.837781, 22.738914], [2.53254, 6.966527, 20.713324], [5.06333, 10.158966, 22.720721], [3.717773, 9.452612, 20.552135], [5.051156, 5.494386, 22.738872], [3.673202, 4.642624, 20.557134], [6.441364, 7.777327, 22.737658], [5.085901, 7.03471, 20.537335], [7.790391, 10.159258, 22.729765], [6.304413, 9.281681, 20.713514], [0.802239, 0.326949, 1.142542], [7.785566, 11.725839, 24.82963], [2.16568, 2.676264, 1.134923], [1.034691, 4.697413, 24.844], [3.510789, 5.013187, 1.141076], [2.386297, 7.041742, 24.836771], [4.863881, 7.353715, 1.136039], [3.730322, 9.383227, 24.832731], [4.865751, 2.675281, 1.15322], [3.735923, 4.693821, 24.835053], [6.21645, 5.004333, 1.141586], [5.08634, 7.03624, 24.821217], [7.559163, 7.353353, 1.138325], [6.439358, 9.375956, 24.833489], [2.156822, 7.366231, 5.328795], [7.56207, 8.918587, 3.26033], [2.219979, 2.703113, 5.294262], [0.825199, 1.887089, 3.254791], [3.492536, 5.047192, 5.330718], [2.152463, 4.25268, 3.255487], [4.879581, 7.347474, 5.343509], [3.518161, 6.580771, 3.216244], [4.888663, 2.700802, 5.390574], [3.526198, 1.886959, 3.241458], [6.232498, 4.928594, 5.329119], [4.855289, 4.236614, 3.25291], [7.497928, 7.374816, 5.323442], [6.203463, 6.561226, 3.242817], [1.402813, 5.098938, 16.051694], [6.55486, 7.258434, 18.225654], [3.90673, 4.166627, 16.050961], [2.384018, 3.912756, 18.251683], [7.79407, 10.153459, 16.053666], [6.084631, 9.924451, 18.073343], [3.566523, 6.800356, 16.0664], [2.086103, 6.451124, 18.074201], [6.053585, 5.824924, 16.069006], [4.552468, 5.651623, 18.231615], [3.198592, 9.487822, 16.051895], [0.33727, 2.383738, 18.077103], [5.651027, 8.467716, 16.064125], [4.16332, 8.19081, 18.230568], [1.425566, 5.13247, 11.821088], [6.628833, 7.254871, 13.945794], [3.932122, 4.126173, 11.819172], [2.384985, 3.906576, 13.960134], [7.791347, 10.149992, 11.820864], [6.244624, 9.930986, 13.963309], [3.541529, 6.798441, 11.812036], [1.999051, 6.578341, 13.959468], [6.054571, 5.807509, 11.824073], [4.513475, 5.582587, 13.952088], [1.79907, 2.453092, 11.821135], [0.265178, 2.235213, 13.954663], [5.664017, 8.477807, 11.817894], [4.120962, 8.249719, 13.949292], [1.50009, 5.137259, 7.650248], [6.645078, 7.261406, 9.704447], [3.926706, 4.098477, 7.639623], [2.389557, 3.887959, 9.712456], [7.767527, 10.168655, 7.602723], [4.901924, 2.892643, 9.744573], [3.551339, 6.779124, 7.578393], [1.99438, 6.59776, 9.716575], [6.012315, 5.870174, 7.632037], [4.501642, 5.570982, 9.701066], [1.765781, 2.409478, 7.658238], [0.23283, 2.23299, 9.715416], [5.662199, 8.448844, 7.623269], [4.119483, 8.240044, 9.70553], [7.789889, 10.155586, 19.39487]]}}, {"cell": "Σ7(0001) twist boundary with one S", "site": "in place of one Ru, with the grains slid, 5 neighbours at 2.34–2.43 Å and the next at 2.74", "energy_from_the_grain_eV": -1.566, "k_mesh": [5, 5, 1], "energy_eV": -489827.2266171103, "stress_GPa": [[0.0452, -0.0513, -0.0589], [-0.0513, 0.207, -0.0356], [-0.0589, -0.0356, 0.455]], "total_site_moment_bohr_magnetons": 0.0, "start_made_by": "relaxation in the learned potential PET-OMat", "start_angstrom": {"symbols": ["Ru", "Ru", "Ru", "Ru", "Ru", "Ru", "Ru", "Ru", "Ru", "Ru", "Ru", "Ru", "Ru", "Ru", "Ru", "Ru", "Ru", "Ru", "Ru", "Ru", "Ru", "Ru", "Ru", "Ru", "Ru", "Ru", "Ru", "Ru", "Ru", "Ru", "Ru", "Ru", "Ru", "Ru", "Ru", "Ru", "Ru", "Ru", "Ru", "Ru", "Ru", "Ru", "Ru", "Ru", "Ru", "Ru", "Ru", "Ru", "Ru", "Ru", "Ru", "Ru", "Ru", "Ru", "Ru", "Ru", "Ru", "Ru", "Ru", "Ru", "Ru", "Ru", "Ru", "Ru", "Ru", "Ru", "Ru", "Ru", "Ru", "Ru", "Ru", "Ru", "S", "Ru", "Ru", "Ru", "Ru", "Ru", "Ru", "Ru", "Ru", "Ru", "Ru", "Ru"], "cell": [[6.75925, 2.341473, 0.0], [1.35185, 7.024419, 0.0], [0.225308, 2.809767, 25.827049]], "positions": [[1.091428, 2.734495, 22.65512], [6.477079, 4.220431, 20.551305], [2.453909, 5.044296, 22.655832], [1.068561, 4.254566, 20.538669], [3.826019, 7.414461, 22.658515], [2.553851, 6.567801, 20.57705], [5.180249, 9.759072, 22.651041], [3.80997, 9.014673, 20.628721], [5.172852, 5.066325, 22.644821], [3.826553, 4.310081, 20.468314], [6.531063, 7.421844, 22.688033], [5.172489, 6.64807, 20.579468], [7.882591, 9.724373, 22.649712], [6.520684, 8.997218, 20.537929], [0.891801, -0.082605, 1.127096], [7.871151, 11.313174, 24.774059], [2.24805, 2.267848, 1.110604], [1.115859, 4.285637, 24.795306], [3.589424, 4.609419, 1.117681], [2.474686, 6.628922, 24.782838], [4.933014, 6.954082, 1.109638], [3.811233, 8.975886, 24.779864], [4.949894, 2.274347, 1.108882], [3.821576, 4.290502, 24.761756], [6.292322, 4.606913, 1.111138], [5.169553, 6.631112, 24.770235], [7.654791, 6.946939, 1.095548], [6.51962, 8.976967, 24.78537], [2.179677, 6.988615, 5.387061], [7.650414, 8.496113, 3.228873], [2.269075, 2.209642, 5.324981], [0.890907, 1.489145, 3.228222], [3.574626, 4.633793, 5.411759], [2.245595, 3.821865, 3.260339], [4.922288, 6.984703, 5.333859], [3.579613, 6.168465, 3.255805], [5.014225, 2.324001, 5.285367], [3.61125, 1.491512, 3.219859], [6.294911, 4.65443, 5.274122], [4.93516, 3.851888, 3.235834], [7.644916, 6.908678, 5.322077], [6.290359, 6.193972, 3.189983], [1.320643, 5.543081, 16.140409], [6.552401, 7.618456, 18.316468], [3.847497, 4.522727, 16.097353], [2.279482, 4.30129, 18.212694], [7.680975, 10.579908, 16.122109], [6.173058, 10.33035, 18.268072], [3.435016, 7.193949, 16.134955], [1.847259, 7.019633, 18.213406], [5.941458, 6.213324, 16.138981], [4.353888, 5.981376, 18.207868], [3.075875, 9.886804, 16.131769], [0.206692, 2.734929, 18.212985], [5.596091, 8.887356, 16.122987], [4.065171, 8.624875, 18.177498], [1.331443, 5.528951, 11.860267], [6.533567, 7.647762, 14.016949], [3.837546, 4.522007, 11.82905], [2.291198, 4.307202, 14.012049], [7.695076, 10.538381, 11.855971], [6.151082, 10.327725, 13.998241], [3.456534, 7.20491, 11.853788], [1.902068, 6.982872, 14.003081], [5.957341, 6.201579, 11.843767], [4.41189, 5.977474, 14.000419], [1.71084, 2.855586, 11.8566], [0.168282, 2.641256, 14.000877], [5.573122, 8.874597, 11.841152], [4.027797, 8.651642, 14.004151], [1.311173, 5.562561, 7.624417], [6.550907, 7.636105, 9.733622], [4.339029, 4.590264, 7.744191], [2.271343, 4.307196, 9.731315], [7.769409, 10.483609, 7.600821], [4.811827, 3.279698, 9.717586], [3.498782, 7.262753, 7.627089], [1.932836, 6.965608, 9.7502], [6.045248, 6.214778, 7.554705], [4.420234, 5.976944, 9.718336], [1.670263, 2.865619, 7.629006], [0.171031, 2.609123, 9.748235], [5.584461, 8.73344, 7.614737], [4.018055, 8.669898, 9.721393]]}, "relaxed_by_dft_angstrom": {"symbols": ["Ru", "Ru", "Ru", "Ru", "Ru", "Ru", "Ru", "Ru", "Ru", "Ru", "Ru", "Ru", "Ru", "Ru", "Ru", "Ru", "Ru", "Ru", "Ru", "Ru", "Ru", "Ru", "Ru", "Ru", "Ru", "Ru", "Ru", "Ru", "Ru", "Ru", "Ru", "Ru", "Ru", "Ru", "Ru", "Ru", "Ru", "Ru", "Ru", "Ru", "Ru", "Ru", "Ru", "Ru", "Ru", "Ru", "Ru", "Ru", "Ru", "Ru", "Ru", "Ru", "Ru", "Ru", "Ru", "Ru", "Ru", "Ru", "Ru", "Ru", "Ru", "Ru", "Ru", "Ru", "Ru", "Ru", "Ru", "Ru", "Ru", "Ru", "Ru", "Ru", "S", "Ru", "Ru", "Ru", "Ru", "Ru", "Ru", "Ru", "Ru", "Ru", "Ru", "Ru"], "cell": [[6.75925, 2.341473, 0.0], [1.35185, 7.024419, 0.0], [0.225308, 2.809767, 25.827049]], "positions": [[1.075348, 2.775722, 22.657571], [6.445081, 4.284113, 20.569266], [2.444512, 5.100066, 22.656181], [1.071517, 4.317945, 20.540303], [3.811657, 7.464866, 22.649061], [2.509318, 6.64207, 20.582475], [5.15514, 9.804186, 22.649119], [3.784967, 9.072518, 20.58367], [5.146997, 5.115612, 22.645332], [3.816156, 4.341679, 20.487067], [6.507595, 7.454722, 22.688958], [5.158871, 6.693858, 20.561911], [7.85911, 9.776929, 22.649943], [6.516332, 9.029564, 20.548679], [0.874989, -0.043749, 1.121325], [7.852047, 11.350886, 24.786073], [2.225543, 2.305322, 1.106378], [1.095314, 4.329134, 24.780877], [3.565926, 4.645469, 1.102257], [2.452257, 6.670239, 24.784269], [4.911646, 6.985365, 1.103234], [3.792895, 9.020474, 24.778135], [4.925103, 2.312389, 1.109577], [3.799395, 4.331381, 24.771851], [6.2698, 4.639251, 1.115204], [5.153038, 6.672117, 24.77933], [7.634936, 6.980746, 1.100306], [6.500421, 9.015319, 24.776629], [2.154571, 7.040719, 5.357609], [7.630357, 8.536392, 3.230919], [2.231777, 2.241794, 5.292885], [0.869476, 1.516768, 3.228487], [3.50845, 4.673024, 5.562326], [2.229108, 3.86685, 3.270602], [4.931653, 7.032755, 5.328238], [3.564014, 6.192043, 3.265277], [4.988593, 2.348134, 5.301793], [3.587249, 1.519587, 3.210484], [6.28064, 4.646656, 5.257912], [4.895478, 3.891124, 3.247281], [7.588428, 6.946716, 5.315658], [6.26174, 6.216001, 3.178918], [1.339806, 5.485508, 16.140194], [6.567886, 7.589226, 18.280806], [3.857077, 4.480426, 16.083582], [2.305509, 4.253125, 18.233363], [7.709029, 10.52795, 16.125304], [6.190008, 10.29475, 18.249188], [3.45796, 7.148937, 16.137401], [1.857648, 6.946782, 18.206376], [5.969955, 6.161727, 16.13444], [4.406958, 5.920849, 18.23011], [3.09961, 9.836077, 16.13926], [0.227332, 2.662961, 18.216288], [5.607258, 8.841795, 16.127817], [4.089648, 8.559436, 18.19747], [1.346891, 5.497092, 11.854256], [6.555942, 7.606207, 14.019294], [3.854321, 4.483813, 11.832325], [2.307264, 4.263848, 14.003328], [7.711435, 10.500436, 11.855203], [6.169878, 10.283405, 14.000448], [3.473688, 7.169799, 11.862346], [1.918008, 6.943588, 13.999991], [5.985144, 6.166524, 11.842492], [4.433961, 5.936395, 14.00395], [1.730555, 2.814402, 11.860488], [0.187964, 2.596214, 13.995017], [5.588434, 8.837201, 11.846405], [4.049086, 8.608873, 13.9909], [1.374972, 5.517914, 7.629625], [6.577681, 7.61219, 9.733486], [4.388382, 4.619456, 7.741184], [2.301282, 4.275962, 9.743191], [7.781943, 10.473001, 7.586779], [4.816294, 3.246783, 9.700504], [3.502638, 7.211684, 7.585605], [1.945195, 6.944933, 9.757482], [6.08809, 6.211147, 7.564385], [4.440237, 5.945762, 9.722195], [1.701027, 2.822903, 7.64054], [0.185003, 2.574675, 9.747773], [5.60624, 8.681286, 7.599556], [4.046493, 8.619473, 9.708538]]}}, {"cell": "Σ7(0001) twist boundary with one S", "site": "in place of one Ru, 0.4 Å from site 8, 5 neighbours at 2.29–2.39 Å and the next at 2.77", "energy_from_the_grain_eV": -1.545, "k_mesh": [5, 5, 1], "energy_eV": -489827.2061871027, "stress_GPa": [[0.436, 0.0765, -0.224], [0.0765, 0.1015, 0.4104], [-0.224, 0.4104, 0.388]], "total_site_moment_bohr_magnetons": 0.0, "start_made_by": "relaxation in the learned potential PET-OMat", "start_angstrom": {"symbols": ["Ru", "Ru", "Ru", "Ru", "Ru", "Ru", "Ru", "Ru", "Ru", "Ru", "Ru", "Ru", "Ru", "Ru", "Ru", "Ru", "Ru", "Ru", "Ru", "Ru", "Ru", "Ru", "Ru", "Ru", "Ru", "Ru", "Ru", "Ru", "Ru", "Ru", "Ru", "Ru", "Ru", "Ru", "Ru", "Ru", "Ru", "Ru", "S", "Ru", "Ru", "Ru", "Ru", "Ru", "Ru", "Ru", "Ru", "Ru", "Ru", "Ru", "Ru", "Ru", "Ru", "Ru", "Ru", "Ru", "Ru", "Ru", "Ru", "Ru", "Ru", "Ru", "Ru", "Ru", "Ru", "Ru", "Ru", "Ru", "Ru", "Ru", "Ru", "Ru", "Ru", "Ru", "Ru", "Ru", "Ru", "Ru", "Ru", "Ru", "Ru", "Ru", "Ru", "Ru"], "cell": [[6.75925, 2.341473, 0.0], [1.35185, 7.024419, 0.0], [0.225308, 2.809767, 25.827049]], "positions": [[1.055463, 3.365918, 22.646584], [6.445198, 4.975053, 20.563414], [2.399387, 5.717847, 22.6539], [1.086483, 4.903711, 20.497803], [3.759599, 8.032948, 22.692542], [2.423823, 7.30116, 20.538829], [5.103983, 10.370827, 22.654785], [3.76832, 9.599419, 20.586664], [5.089848, 5.705177, 22.669271], [3.690334, 4.866639, 20.566425], [6.464836, 8.031429, 22.662069], [5.137186, 7.229983, 20.54934], [7.828572, 10.400737, 22.652542], [6.485283, 9.586033, 20.605853], [0.827261, 0.559724, 1.110507], [7.803939, 11.959728, 24.78012], [2.174261, 2.903767, 1.108408], [1.053704, 4.926648, 24.78094], [3.522724, 5.237815, 1.122364], [2.400898, 7.27047, 24.795776], [4.873736, 7.583575, 1.106916], [3.750238, 9.607091, 24.780897], [4.877613, 2.902808, 1.120066], [3.752144, 4.92142, 24.777839], [6.233231, 5.240835, 1.121816], [5.109471, 7.266494, 24.780556], [7.578088, 7.587501, 1.097702], [6.460948, 9.606643, 24.791218], [2.194361, 7.536178, 5.374045], [7.585596, 9.145764, 3.220896], [2.319977, 2.931927, 5.369169], [0.842394, 2.121005, 3.248185], [3.473265, 5.221452, 5.373475], [2.156125, 4.464506, 3.254999], [4.839837, 7.556512, 5.353531], [3.525118, 6.790269, 3.204314], [4.833782, 2.807889, 5.393737], [3.520785, 2.107353, 3.23035], [6.207927, 4.720898, 5.175355], [4.869536, 4.458283, 3.235028], [7.551779, 7.614983, 5.309178], [6.212913, 6.821566, 3.224368], [1.397612, 4.917864, 16.106439], [6.578517, 7.030099, 18.23877], [3.910057, 3.938594, 16.134988], [2.372722, 3.744828, 18.252051], [7.77665, 9.926012, 16.134082], [6.20009, 9.725553, 18.189592], [3.530227, 6.59678, 16.146868], [1.975074, 6.367468, 18.226052], [6.060403, 5.588343, 16.134975], [4.535484, 5.431882, 18.216543], [3.153362, 9.282705, 16.129933], [0.280323, 1.964039, 18.211643], [5.642819, 8.257209, 16.132568], [4.08071, 8.049696, 18.307125], [1.410309, 4.908811, 11.850361], [6.613852, 7.034118, 14.002934], [3.919067, 3.919825, 11.85197], [2.374616, 3.690126, 14.006317], [7.785565, 9.930264, 11.861487], [6.230407, 9.714738, 14.008287], [3.540237, 6.578269, 11.835759], [1.991651, 6.360934, 14.009362], [6.039776, 5.589636, 11.85185], [4.501566, 5.365439, 14.017126], [1.790539, 2.227961, 11.851587], [0.252673, 2.015039, 14.005073], [5.661461, 8.251176, 11.849792], [4.106526, 8.0355, 14.022851], [1.468141, 4.905901, 7.682983], [6.614365, 7.002545, 9.698103], [3.885767, 3.887625, 7.62568], [2.376159, 3.65451, 9.744881], [7.781933, 9.915952, 7.702736], [4.880548, 2.694701, 9.782196], [3.505239, 6.608441, 7.613336], [1.996217, 6.35503, 9.736458], [5.997397, 5.662981, 7.226666], [4.522489, 5.354195, 9.700392], [1.745825, 2.148939, 7.646984], [0.226968, 2.029502, 9.731758], [5.701874, 8.284914, 7.663536], [4.125963, 8.023185, 9.738266]]}, "relaxed_by_dft_angstrom": {"symbols": ["Ru", "Ru", "Ru", "Ru", "Ru", "Ru", "Ru", "Ru", "Ru", "Ru", "Ru", "Ru", "Ru", "Ru", "Ru", "Ru", "Ru", "Ru", "Ru", "Ru", "Ru", "Ru", "Ru", "Ru", "Ru", "Ru", "Ru", "Ru", "Ru", "Ru", "Ru", "Ru", "Ru", "Ru", "Ru", "Ru", "Ru", "Ru", "S", "Ru", "Ru", "Ru", "Ru", "Ru", "Ru", "Ru", "Ru", "Ru", "Ru", "Ru", "Ru", "Ru", "Ru", "Ru", "Ru", "Ru", "Ru", "Ru", "Ru", "Ru", "Ru", "Ru", "Ru", "Ru", "Ru", "Ru", "Ru", "Ru", "Ru", "Ru", "Ru", "Ru", "Ru", "Ru", "Ru", "Ru", "Ru", "Ru", "Ru", "Ru", "Ru", "Ru", "Ru", "Ru"], "cell": [[6.75925, 2.341473, 0.0], [1.35185, 7.024419, 0.0], [0.225308, 2.809767, 25.827049]], "positions": [[1.05325, 3.359207, 22.644321], [6.441991, 4.95885, 20.572529], [2.401663, 5.709496, 22.654517], [1.097389, 4.893379, 20.513086], [3.764483, 8.030726, 22.688324], [2.424575, 7.294201, 20.555615], [5.107683, 10.365837, 22.655342], [3.757521, 9.593707, 20.559782], [5.091163, 5.701686, 22.672112], [3.696945, 4.871433, 20.575876], [6.46471, 8.02319, 22.670988], [5.130078, 7.223753, 20.538853], [7.822806, 10.394705, 22.653922], [6.494497, 9.571141, 20.599521], [0.830689, 0.560568, 1.109634], [7.80693, 11.952732, 24.793605], [2.173189, 2.902348, 1.107801], [1.056213, 4.920146, 24.77833], [3.519502, 5.234357, 1.109801], [2.402808, 7.264838, 24.795099], [4.873943, 7.574356, 1.100825], [3.749851, 9.600777, 24.780801], [4.875342, 2.891547, 1.11454], [3.751106, 4.916257, 24.781782], [6.23568, 5.235165, 1.121036], [5.108444, 7.262695, 24.783284], [7.582943, 7.577697, 1.102827], [6.465381, 9.602292, 24.792479], [2.208317, 7.537624, 5.370009], [7.591088, 9.144107, 3.219333], [2.320349, 2.92454, 5.351339], [0.841687, 2.123537, 3.255593], [3.478443, 5.225206, 5.39018], [2.167961, 4.467678, 3.249862], [4.849907, 7.567596, 5.337891], [3.52617, 6.785737, 3.198801], [4.837244, 2.805075, 5.399931], [3.525923, 2.101574, 3.227771], [6.192862, 4.71383, 5.167238], [4.861691, 4.455896, 3.234531], [7.55551, 7.607411, 5.327301], [6.21233, 6.805298, 3.222189], [1.396618, 4.914597, 16.105393], [6.576062, 7.032273, 18.239325], [3.907174, 3.939394, 16.131841], [2.370919, 3.747602, 18.255557], [7.77484, 9.933451, 16.137037], [6.197388, 9.728829, 18.195245], [3.530011, 6.596711, 16.14699], [1.971493, 6.364386, 18.212326], [6.055151, 5.58679, 16.132446], [4.533641, 5.431095, 18.244864], [3.154523, 9.286758, 16.127151], [0.292199, 1.972979, 18.219484], [5.642617, 8.265963, 16.136354], [4.080452, 8.036536, 18.272721], [1.403088, 4.912959, 11.853788], [6.615971, 7.03895, 14.009451], [3.917267, 3.925663, 11.862899], [2.37458, 3.695546, 13.997527], [7.78653, 9.940096, 11.862147], [6.231397, 9.716327, 14.000754], [3.53734, 6.581848, 11.835784], [1.989747, 6.364719, 14.011163], [6.038792, 5.592558, 11.8519], [4.502902, 5.371903, 14.017638], [1.788189, 2.232882, 11.85262], [0.252876, 2.018778, 14.00687], [5.661794, 8.253841, 11.855196], [4.103712, 8.039545, 14.011923], [1.476554, 4.911702, 7.678612], [6.618933, 7.014234, 9.697689], [3.879745, 3.886704, 7.633758], [2.376813, 3.667983, 9.744577], [7.779738, 9.932956, 7.707072], [4.875482, 2.696429, 9.780078], [3.475363, 6.630947, 7.60305], [1.994081, 6.363633, 9.732969], [6.001789, 5.671139, 7.24385], [4.517363, 5.363518, 9.704149], [1.758913, 2.160667, 7.660815], [0.220576, 2.038328, 9.727286], [5.694276, 8.29113, 7.650479], [4.123988, 8.026775, 9.73276]]}}], "run_times": ["r²SCAN lattice constants in the DFT code (2 atoms): 54 s on 16 vCPUs (Intel Xeon).", "r²SCAN equation of state in the DFT code (2 atoms): 19 s on 16 vCPUs (AMD EPYC).", "vibrations with the learned potential PET-OMat (96 atoms): 56 s on 16 vCPUs (AMD EPYC).", "search for sites, and vibrations, with the learned potential PET-OMat, 4 runs (80 to 96 atoms): 95 to 297 s each on 16 vCPUs (AMD EPYC, Intel Xeon).", "r²SCAN relaxation, 15 runs (80 to 96 atoms): 39 to 1,657 s each on 16 vCPUs (AMD EPYC, Intel Xeon).", "search for the boundary's structure with the learned potential PET-OMat, 3 runs (80 to 88 atoms): 65 to 67 s each on 16 vCPUs (AMD EPYC)."]}